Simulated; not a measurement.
{"material": "I in Au at 900 K", "family": "solutes at the grain boundaries of liners, plugs and other chip metals", "design": {"metal": "Au", "solute": "I", "kelvin": 900}, "subject": "A solute's segregation to high-angle grain boundaries of a metal", "method": "The DFT code: r²SCAN with PAW at 420 eV and Gaussian smearing of 0.2 eV, extrapolated to none, with spin where the host is Co, and a starting spin on solutes that may keep one. One solute lies in a crystal of 96 to 128 atoms, or at one of three high-angle boundaries in a periodic bicrystal of 80 to 112. The learned potential PET-OMat (or PET-MAD, for Ti, and for O and F in Co, Mo and W) picks up to four sites at each, and DFT relaxes them. The boundaries' widths, the harmonic vibrations and the thermal expansion come from such a potential. White and Coghlan's isotherm combines the sites. Each energy is corrected, from DFT's stress, for the strain that the cell would release if the grain could swell or the boundary widen. The boundary's stiffness is the potential's.", "check_against_measurements": {"summary": "No usable free energy of one solute was found measured in any of these metals, so the checks are on others. On fourteen pairs in Cu, Ni, Al, Pt and Nb, the change between two solutes was 0.28 eV off, against 0.46 for predicting no change, and on ten in Fe it was 0.55 against 0.35, mostly since P and S were 1.1 and 0.7 eV too strong, with nearly every large change in the right direction. The measured values were about 0.6 of ours, so the error grows with the strength. Four pairs in hcp metals were checked, which is too few for a verdict. Ca and Y in Mg (−0.37 and −0.25 eV) were near the −0.32 and −0.27 that we derived from single boundaries' profiles (Mouhib 2024, whose own value from the peak is about −0.16, and Robson 2016). Co and Cr in Zr were too strong by 1.2 and 0.5 eV, against tracer diffusion's −0.07 and 0 (Corvalán Moya 2007), and the cause is unchecked. In an as-grown Ru film, which needn't be at equilibrium, one impurity that segregates in our calculation wasn't enriched at the boundaries (Wang and co-workers). Nothing checks the deepest site or the added volume, and the clean boundaries' energies, which the reports print, failed a check against hot metals, by threefold in W and Mo.", "properties": {"free energy of segregation to the boundaries": {"bar": "unchecked", "least_change_taken_as_resolved": "0.7 eV"}}, "failed": {"a clean boundary's energy": "an error in a change of 0.60 in the logarithm, against a bar of 0.30 and 0.50 for predicting no change"}}, "limits": "Three ordered boundaries stand for a polycrystal's. The sites fill independently, so solutes neither attract nor repel one another, beyond their own images 5 to 10 Å away. Whether the solute would dissolve or precipitate isn't tested. A site is set aside if the boundary rebuilds around it and stays so without the solute. In the small cell one grain can slide about 1 Å towards a solute. Such sites are kept, and their number is rough. A solute with no preference comes out near −0.05 eV, since the sites that are counted can make several monolayers. The boundaries in Ti, hcp Co and Au include twins or other boundaries of low energy, since some that are more general rebuild in the potential. r²SCAN in the DFT code gives hcp Co a fault of −75 mJ/m², against a measured 27 (Korner 1983), and magnetises Pd, which is held nonmagnetic here. The causes are unchecked. A solute with spin starts from one state in each cell, and no lower one is sought. In test cells of non-magnetic metals, of which only Cu's had a grain boundary, other starts lowered none by more than 0.13 eV, except Co in Au (0.7 eV). At the twist boundaries of Ti and hcp Co, the k-mesh lacks some of the cell's symmetry along its long axis, which the DFT code may warn of. The effect wasn't measured.", "values": [{"property": "volume that one dissolved atom adds", "value": 14.372, "unit": "Å³"}, {"property": "free energy of segregation to the boundaries", "value": -0.608, "unit": "eV"}, {"property": "segregation energy at the deepest site that was calculated", "value": -0.981, "unit": "eV"}], "free_energy_of_segregation_eV_by_kelvin": {"400": -0.766, "500": -0.732, "600": -0.699, "700": -0.668, "800": -0.638, "900": -0.608}, "report": "Au is fcc here, with a = 4.124 Å and a bulk modulus of 153 GPa.\nIn the grain, I (in place of one Au, 12 neighbours at 3.03 Å and the next at 4.12) changes the volume by +14.37 Å³, or +82% of one Au atom's. The learned potential PET-OMat relaxed that cell, and r²SCAN's forces on it were too small to ask for a further step.\nThe energy to move one I from the grain to each site, without vibrations, so that a negative one attracts it. The learned potential PET-OMat picked and first relaxed these sites, and r²SCAN in the DFT code relaxed them further wherever its forces asked for that. A site's number names a place in that clean boundary, and is the same for every solute in this metal. Its count can take in other sites that are nearly alike.\n  Σ9(221) tilt, clean 0.28 J/m² at 0 K:\n    -0.74 eV, counted as 7.8 sites/nm² (in place of one Au, 0.6 Å from site 3, with like sites only 2.92 Å apart, 15 neighbours at 2.75–3.85 Å and the next at 4.18)\n    -0.68 eV, counted as 7.8 sites/nm² (in place of one Au, 0.8 Å from site 4, with like sites only 2.92 Å apart, 7 neighbours at 2.86–3.09 Å and the next at 3.42)\n    -0.62 eV, counted as 7.8 sites/nm² (in place of one Au, 0.7 Å from site 6, with like sites only 2.92 Å apart, 14 neighbours at 2.80–3.70 Å and the next at 4.18)\n  Σ11(113) tilt, clean 0.12 J/m² at 0 K:\n    -0.48 eV, counted as 14.2 sites/nm² (in place of one Au, 0.4 Å from site 1, with like sites only 2.75 Å apart, 11 neighbours at 2.73–3.25 Å and the next at 3.80)\n    -0.43 eV, counted as 7.1 sites/nm² (in place of one Au, 0.3 Å from site 3, with like sites only 2.92 Å apart, 12 neighbours at 2.86–3.29 Å and the next at 3.92)\n    -0.21 eV, counted as 14.2 sites/nm² (in place of one Au, 0.5 Å from site 2, with like sites only 2.92 Å apart, 12 neighbours at 2.87–3.35 Å and the next at 4.04)\n  Σ5(100) twist, clean 0.32 J/m² at 0 K:\n    -0.98 eV, counted as 4.7 sites/nm² (in place of one Au, 0.3 Å from site 2, 12 neighbours at 2.93–3.43 Å and the next at 3.83)\n    -0.92 eV, counted as 9.4 sites/nm² (in place of one Au, 0.5 Å from site 1, with like sites only 2.70 Å apart, 12 neighbours at 2.71–3.56 Å and the next at 4.03)\n    -0.83 eV, counted as 18.8 sites/nm² (in place of one Au, 1.0 Å from site 4, with like sites only 2.85 Å apart, 6 neighbours at 2.78–3.06 Å and the next at 3.46)\n    Sites set aside, since the metal stayed rebuilt in the potential once the solute was gone: 4.\nTo the three boundaries together, at 900 K and a quarter of a monolayer, the free energy of segregation is -0.61 eV. It would be -0.87 without the vibrations and thermal expansion, which are the learned potential's, on the structures that it relaxed.", "cells": [{"cell": "clean grain", "dft_version": "0.2.0", "k_mesh": [6, 6, 6], "energy_eV": -1421658.4147126144, "stress_GPa": [[-0.0061, 0.0, 0.0], [0.0, -0.0061, 0.0], [0.0, 0.0, -0.0061]], "total_site_moment_bohr_magnetons": 0.0, "start_made_by": "the ideal lattice", "start_angstrom": {"symbols": ["Au", "Au", "Au", "Au", "Au", "Au", "Au", "Au", "Au", "Au", "Au", "Au", "Au", "Au", "Au", "Au", "Au", "Au", "Au", "Au", "Au", "Au", "Au", "Au", "Au", "Au", "Au", "Au", "Au", "Au", "Au", "Au", "Au", "Au", "Au", "Au", "Au", "Au", "Au", "Au", "Au", "Au", "Au", "Au", "Au", "Au", "Au", "Au", "Au", "Au", "Au", "Au", "Au", "Au", "Au", "Au", "Au", "Au", "Au", "Au", "Au", "Au", "Au", "Au", "Au", "Au", "Au", "Au", "Au", "Au", "Au", "Au", "Au", "Au", "Au", "Au", "Au", "Au", "Au", "Au", "Au", "Au", "Au", "Au", "Au", "Au", "Au", "Au", "Au", "Au", "Au", "Au", "Au", "Au", "Au", "Au", "Au", "Au", "Au", "Au", "Au", "Au", "Au", "Au", "Au", "Au", "Au", "Au"], "cell": [[12.3729, 0.0, 0.0], [0.0, 12.3729, 0.0], [0.0, 0.0, 12.3729]], "positions": [[0.0, 0.0, 0.0], [0.0, 2.06215, 2.06215], [2.06215, 0.0, 2.06215], [2.06215, 2.06215, 0.0], [0.0, 0.0, 4.1243], [0.0, 2.06215, 6.18645], [2.06215, 0.0, 6.18645], [2.06215, 2.06215, 4.1243], [0.0, 0.0, 8.2486], [0.0, 2.06215, 10.31075], [2.06215, 0.0, 10.31075], [2.06215, 2.06215, 8.2486], [0.0, 4.1243, 0.0], [0.0, 6.18645, 2.06215], [2.06215, 4.1243, 2.06215], [2.06215, 6.18645, 0.0], [0.0, 4.1243, 4.1243], [0.0, 6.18645, 6.18645], [2.06215, 4.1243, 6.18645], [2.06215, 6.18645, 4.1243], [0.0, 4.1243, 8.2486], [0.0, 6.18645, 10.31075], [2.06215, 4.1243, 10.31075], [2.06215, 6.18645, 8.2486], [0.0, 8.2486, 0.0], [0.0, 10.31075, 2.06215], [2.06215, 8.2486, 2.06215], [2.06215, 10.31075, 0.0], [0.0, 8.2486, 4.1243], [0.0, 10.31075, 6.18645], [2.06215, 8.2486, 6.18645], [2.06215, 10.31075, 4.1243], [0.0, 8.2486, 8.2486], [0.0, 10.31075, 10.31075], [2.06215, 8.2486, 10.31075], [2.06215, 10.31075, 8.2486], [4.1243, 0.0, 0.0], [4.1243, 2.06215, 2.06215], [6.18645, 0.0, 2.06215], [6.18645, 2.06215, 0.0], [4.1243, 0.0, 4.1243], [4.1243, 2.06215, 6.18645], [6.18645, 0.0, 6.18645], [6.18645, 2.06215, 4.1243], [4.1243, 0.0, 8.2486], [4.1243, 2.06215, 10.31075], [6.18645, 0.0, 10.31075], [6.18645, 2.06215, 8.2486], [4.1243, 4.1243, 0.0], [4.1243, 6.18645, 2.06215], [6.18645, 4.1243, 2.06215], [6.18645, 6.18645, 0.0], [4.1243, 4.1243, 4.1243], [4.1243, 6.18645, 6.18645], [6.18645, 4.1243, 6.18645], [6.18645, 6.18645, 4.1243], [4.1243, 4.1243, 8.2486], [4.1243, 6.18645, 10.31075], [6.18645, 4.1243, 10.31075], [6.18645, 6.18645, 8.2486], [4.1243, 8.2486, 0.0], [4.1243, 10.31075, 2.06215], [6.18645, 8.2486, 2.06215], [6.18645, 10.31075, 0.0], [4.1243, 8.2486, 4.1243], [4.1243, 10.31075, 6.18645], [6.18645, 8.2486, 6.18645], [6.18645, 10.31075, 4.1243], [4.1243, 8.2486, 8.2486], [4.1243, 10.31075, 10.31075], [6.18645, 8.2486, 10.31075], [6.18645, 10.31075, 8.2486], [8.2486, 0.0, 0.0], [8.2486, 2.06215, 2.06215], [10.31075, 0.0, 2.06215], [10.31075, 2.06215, 0.0], [8.2486, 0.0, 4.1243], [8.2486, 2.06215, 6.18645], [10.31075, 0.0, 6.18645], [10.31075, 2.06215, 4.1243], [8.2486, 0.0, 8.2486], [8.2486, 2.06215, 10.31075], [10.31075, 0.0, 10.31075], [10.31075, 2.06215, 8.2486], [8.2486, 4.1243, 0.0], [8.2486, 6.18645, 2.06215], [10.31075, 4.1243, 2.06215], [10.31075, 6.18645, 0.0], [8.2486, 4.1243, 4.1243], [8.2486, 6.18645, 6.18645], [10.31075, 4.1243, 6.18645], [10.31075, 6.18645, 4.1243], [8.2486, 4.1243, 8.2486], [8.2486, 6.18645, 10.31075], [10.31075, 4.1243, 10.31075], [10.31075, 6.18645, 8.2486], [8.2486, 8.2486, 0.0], [8.2486, 10.31075, 2.06215], [10.31075, 8.2486, 2.06215], [10.31075, 10.31075, 0.0], [8.2486, 8.2486, 4.1243], [8.2486, 10.31075, 6.18645], [10.31075, 8.2486, 6.18645], [10.31075, 10.31075, 4.1243], [8.2486, 8.2486, 8.2486], [8.2486, 10.31075, 10.31075], [10.31075, 8.2486, 10.31075], [10.31075, 10.31075, 8.2486]]}, "relaxed_by_dft_angstrom": {"symbols": ["Au", "Au", "Au", "Au", "Au", "Au", "Au", "Au", "Au", "Au", "Au", "Au", "Au", "Au", "Au", "Au", "Au", "Au", "Au", "Au", "Au", "Au", "Au", "Au", "Au", "Au", "Au", "Au", "Au", "Au", "Au", "Au", "Au", "Au", "Au", "Au", "Au", "Au", "Au", "Au", "Au", "Au", "Au", "Au", "Au", "Au", "Au", "Au", "Au", "Au", "Au", "Au", "Au", "Au", "Au", "Au", "Au", "Au", "Au", "Au", "Au", "Au", "Au", "Au", "Au", "Au", "Au", "Au", "Au", "Au", "Au", "Au", "Au", "Au", "Au", "Au", "Au", "Au", "Au", "Au", "Au", "Au", "Au", "Au", "Au", "Au", "Au", "Au", "Au", "Au", "Au", "Au", "Au", "Au", "Au", "Au", "Au", "Au", "Au", "Au", "Au", "Au", "Au", "Au", "Au", "Au", "Au", "Au"], "cell": [[12.3729, 0.0, 0.0], [0.0, 12.3729, 0.0], [0.0, 0.0, 12.3729]], "positions": [[0.0, 0.0, 0.0], [0.0, 2.06215, 2.06215], [2.06215, 0.0, 2.06215], [2.06215, 2.06215, 0.0], [0.0, 0.0, 4.1243], [0.0, 2.06215, 6.18645], [2.06215, 0.0, 6.18645], [2.06215, 2.06215, 4.1243], [0.0, 0.0, 8.2486], [0.0, 2.06215, 10.31075], [2.06215, 0.0, 10.31075], [2.06215, 2.06215, 8.2486], [0.0, 4.1243, 0.0], [0.0, 6.18645, 2.06215], [2.06215, 4.1243, 2.06215], [2.06215, 6.18645, 0.0], [0.0, 4.1243, 4.1243], [0.0, 6.18645, 6.18645], [2.06215, 4.1243, 6.18645], [2.06215, 6.18645, 4.1243], [0.0, 4.1243, 8.2486], [0.0, 6.18645, 10.31075], [2.06215, 4.1243, 10.31075], [2.06215, 6.18645, 8.2486], [0.0, 8.2486, 0.0], [0.0, 10.31075, 2.06215], [2.06215, 8.2486, 2.06215], [2.06215, 10.31075, 0.0], [0.0, 8.2486, 4.1243], [0.0, 10.31075, 6.18645], [2.06215, 8.2486, 6.18645], [2.06215, 10.31075, 4.1243], [0.0, 8.2486, 8.2486], [0.0, 10.31075, 10.31075], [2.06215, 8.2486, 10.31075], [2.06215, 10.31075, 8.2486], [4.1243, 0.0, 0.0], [4.1243, 2.06215, 2.06215], [6.18645, 0.0, 2.06215], [6.18645, 2.06215, 0.0], [4.1243, 0.0, 4.1243], [4.1243, 2.06215, 6.18645], [6.18645, 0.0, 6.18645], [6.18645, 2.06215, 4.1243], [4.1243, 0.0, 8.2486], [4.1243, 2.06215, 10.31075], [6.18645, 0.0, 10.31075], [6.18645, 2.06215, 8.2486], [4.1243, 4.1243, 0.0], [4.1243, 6.18645, 2.06215], [6.18645, 4.1243, 2.06215], [6.18645, 6.18645, 0.0], [4.1243, 4.1243, 4.1243], [4.1243, 6.18645, 6.18645], [6.18645, 4.1243, 6.18645], [6.18645, 6.18645, 4.1243], [4.1243, 4.1243, 8.2486], [4.1243, 6.18645, 10.31075], [6.18645, 4.1243, 10.31075], [6.18645, 6.18645, 8.2486], [4.1243, 8.2486, 0.0], [4.1243, 10.31075, 2.06215], [6.18645, 8.2486, 2.06215], [6.18645, 10.31075, 0.0], [4.1243, 8.2486, 4.1243], [4.1243, 10.31075, 6.18645], [6.18645, 8.2486, 6.18645], [6.18645, 10.31075, 4.1243], [4.1243, 8.2486, 8.2486], [4.1243, 10.31075, 10.31075], [6.18645, 8.2486, 10.31075], [6.18645, 10.31075, 8.2486], [8.2486, 0.0, 0.0], [8.2486, 2.06215, 2.06215], [10.31075, 0.0, 2.06215], [10.31075, 2.06215, 0.0], [8.2486, 0.0, 4.1243], [8.2486, 2.06215, 6.18645], [10.31075, 0.0, 6.18645], [10.31075, 2.06215, 4.1243], [8.2486, 0.0, 8.2486], [8.2486, 2.06215, 10.31075], [10.31075, 0.0, 10.31075], [10.31075, 2.06215, 8.2486], [8.2486, 4.1243, 0.0], [8.2486, 6.18645, 2.06215], [10.31075, 4.1243, 2.06215], [10.31075, 6.18645, 0.0], [8.2486, 4.1243, 4.1243], [8.2486, 6.18645, 6.18645], [10.31075, 4.1243, 6.18645], [10.31075, 6.18645, 4.1243], [8.2486, 4.1243, 8.2486], [8.2486, 6.18645, 10.31075], [10.31075, 4.1243, 10.31075], [10.31075, 6.18645, 8.2486], [8.2486, 8.2486, 0.0], [8.2486, 10.31075, 2.06215], [10.31075, 8.2486, 2.06215], [10.31075, 10.31075, 0.0], [8.2486, 8.2486, 4.1243], [8.2486, 10.31075, 6.18645], [10.31075, 8.2486, 6.18645], [10.31075, 10.31075, 4.1243], [8.2486, 8.2486, 8.2486], [8.2486, 10.31075, 10.31075], [10.31075, 8.2486, 10.31075], [10.31075, 10.31075, 8.2486]]}}, {"cell": "grain with one I", "site": "in place of one Au, 12 neighbours at 3.03 Å and the next at 4.12", "energy_from_the_grain_eV": 0.0, "k_mesh": [6, 6, 6], "energy_eV": -1416020.6277337784, "stress_GPa": [[-1.1655, -0.0, -0.0], [-0.0, -1.1655, -0.0], [-0.0, -0.0, -1.1655]], "total_site_moment_bohr_magnetons": 0.0, "start_made_by": "relaxation in the learned potential PET-OMat", "start_angstrom": {"symbols": ["I", "Au", "Au", "Au", "Au", "Au", "Au", "Au", "Au", "Au", "Au", "Au", "Au", "Au", "Au", "Au", "Au", "Au", "Au", "Au", "Au", "Au", "Au", "Au", "Au", "Au", "Au", "Au", "Au", "Au", "Au", "Au", "Au", "Au", "Au", "Au", "Au", "Au", "Au", "Au", "Au", "Au", "Au", "Au", "Au", "Au", "Au", "Au", "Au", "Au", "Au", "Au", "Au", "Au", "Au", "Au", "Au", "Au", "Au", "Au", "Au", "Au", "Au", "Au", "Au", "Au", "Au", "Au", "Au", "Au", "Au", "Au", "Au", "Au", "Au", "Au", "Au", "Au", "Au", "Au", "Au", "Au", "Au", "Au", "Au", "Au", "Au", "Au", "Au", "Au", "Au", "Au", "Au", "Au", "Au", "Au", "Au", "Au", "Au", "Au", "Au", "Au", "Au", "Au", "Au", "Au", "Au", "Au"], "cell": [[12.3729, 0.0, 0.0], [0.0, 12.3729, 0.0], [0.0, 0.0, 12.3729]], "positions": [[0.001142, 0.002503, 0.005775], [0.001142, 2.145866, 2.149138], [2.144504, 0.002503, 2.149138], [2.144504, 2.145866, 0.005775], [0.001142, 0.002503, 4.122959], [0.001142, 2.062146, 6.192225], [2.060784, 0.002503, 6.192225], [2.074665, 2.076027, 4.1516], [0.001142, 0.002503, 8.261491], [0.001142, 2.145866, 10.235313], [2.144504, 0.002503, 10.235313], [2.074665, 2.076027, 8.23285], [0.001142, 4.119687, 0.005775], [0.001142, 6.188953, 2.065418], [2.074665, 4.148328, 2.079299], [2.060784, 6.188953, 0.005775], [0.001142, 4.162566, 4.165838], [0.001142, 6.188953, 6.192225], [2.073427, 4.130603, 6.192225], [2.073427, 6.188953, 4.133875], [0.001142, 4.162566, 8.218612], [0.001142, 6.188953, 10.319032], [2.074665, 4.148328, 10.305151], [2.073427, 6.188953, 8.250575], [0.001142, 8.258219, 0.005775], [0.001142, 10.232041, 2.149138], [2.074665, 8.229578, 2.079299], [2.144504, 10.232041, 0.005775], [0.001142, 8.21534, 4.165838], [0.001142, 10.31576, 6.192225], [2.073427, 8.247303, 6.192225], [2.074665, 10.301879, 4.1516], [0.001142, 8.21534, 8.218612], [0.001142, 10.232041, 10.235313], [2.074665, 8.229578, 10.305151], [2.074665, 10.301879, 8.23285], [4.118325, 0.002503, 0.005775], [4.146967, 2.076027, 2.079299], [6.187592, 0.002503, 2.065418], [6.187592, 2.062146, 0.005775], [4.161204, 0.002503, 4.165838], [4.129241, 2.074788, 6.192225], [6.187592, 0.002503, 6.192225], [6.187592, 2.074788, 4.133875], [4.161204, 0.002503, 8.218612], [4.146967, 2.076027, 10.305151], [6.187592, 0.002503, 10.319032], [6.187592, 2.074788, 8.250575], [4.161204, 4.162566, 0.005775], [4.129241, 6.188953, 2.07806], [6.187592, 4.130603, 2.07806], [6.187592, 6.188953, 0.005775], [4.130495, 4.131857, 4.135129], [4.130477, 6.188953, 6.192225], [6.187592, 4.131838, 6.192225], [6.187592, 6.188953, 4.13511], [4.130495, 4.131857, 8.249322], [4.129241, 6.188953, 10.30639], [6.187592, 4.130603, 10.30639], [6.187592, 6.188953, 8.24934], [4.161204, 8.21534, 0.005775], [4.146967, 10.301879, 2.079299], [6.187592, 8.247303, 2.07806], [6.187592, 10.31576, 0.005775], [4.130495, 8.24605, 4.135129], [4.129241, 10.303118, 6.192225], [6.187592, 8.246068, 6.192225], [6.187592, 10.303118, 4.133875], [4.130495, 8.24605, 8.249322], [4.146967, 10.301879, 10.305151], [6.187592, 8.247303, 10.30639], [6.187592, 10.303118, 8.250575], [8.256858, 0.002503, 0.005775], [8.228217, 2.076027, 2.079299], [10.230679, 0.002503, 2.149138], [10.230679, 2.145866, 0.005775], [8.213979, 0.002503, 4.165838], [8.245942, 2.074788, 6.192225], [10.314399, 0.002503, 6.192225], [10.300518, 2.076027, 4.1516], [8.213979, 0.002503, 8.218612], [8.228217, 2.076027, 10.305151], [10.230679, 0.002503, 10.235313], [10.300518, 2.076027, 8.23285], [8.213979, 4.162566, 0.005775], [8.245942, 6.188953, 2.07806], [10.300518, 4.148328, 2.079299], [10.314399, 6.188953, 0.005775], [8.244688, 4.131857, 4.135129], [8.244706, 6.188953, 6.192225], [10.301756, 4.130603, 6.192225], [10.301756, 6.188953, 4.133875], [8.244688, 4.131857, 8.249322], [8.245942, 6.188953, 10.30639], [10.300518, 4.148328, 10.305151], [10.301756, 6.188953, 8.250575], [8.213979, 8.21534, 0.005775], [8.228217, 10.301879, 2.079299], [10.300518, 8.229578, 2.079299], [10.230679, 10.232041, 0.005775], [8.244688, 8.24605, 4.135129], [8.245942, 10.303118, 6.192225], [10.301756, 8.247303, 6.192225], [10.300518, 10.301879, 4.1516], [8.244688, 8.24605, 8.249322], [8.228217, 10.301879, 10.305151], [10.300518, 8.229578, 10.305151], [10.300518, 10.301879, 8.23285]]}, "relaxed_by_dft_angstrom": {"symbols": ["I", "Au", "Au", "Au", "Au", "Au", "Au", "Au", "Au", "Au", "Au", "Au", "Au", "Au", "Au", "Au", "Au", "Au", "Au", "Au", "Au", "Au", "Au", "Au", "Au", "Au", "Au", "Au", "Au", "Au", "Au", "Au", "Au", "Au", "Au", "Au", "Au", "Au", "Au", "Au", "Au", "Au", "Au", "Au", "Au", "Au", "Au", "Au", "Au", "Au", "Au", "Au", "Au", "Au", "Au", "Au", "Au", "Au", "Au", "Au", "Au", "Au", "Au", "Au", "Au", "Au", "Au", "Au", "Au", "Au", "Au", "Au", "Au", "Au", "Au", "Au", "Au", "Au", "Au", "Au", "Au", "Au", "Au", "Au", "Au", "Au", "Au", "Au", "Au", "Au", "Au", "Au", "Au", "Au", "Au", "Au", "Au", "Au", "Au", "Au", "Au", "Au", "Au", "Au", "Au", "Au", "Au", "Au"], "cell": [[12.3729, 0.0, 0.0], [0.0, 12.3729, 0.0], [0.0, 0.0, 12.3729]], "positions": [[0.001142, 0.002503, 0.005775], [0.001142, 2.145866, 2.149138], [2.144504, 0.002503, 2.149138], [2.144504, 2.145866, 0.005775], [0.001142, 0.002503, 4.122959], [0.001142, 2.062146, 6.192225], [2.060785, 0.002503, 6.192225], [2.074666, 2.076027, 4.1516], [0.001142, 0.002503, 8.261491], [0.001142, 2.145866, 10.235313], [2.144504, 0.002503, 10.235313], [2.074666, 2.076027, 8.23285], [0.001142, 4.119687, 0.005775], [0.001142, 6.188953, 2.065418], [2.074666, 4.148328, 2.079299], [2.060785, 6.188953, 0.005775], [0.001142, 4.162566, 4.165838], [0.001142, 6.188953, 6.192225], [2.073427, 4.130603, 6.192225], [2.073427, 6.188953, 4.133875], [0.001142, 4.162566, 8.218612], [0.001142, 6.188953, 10.319032], [2.074666, 4.148328, 10.305151], [2.073427, 6.188953, 8.250575], [0.001142, 8.258219, 0.005775], [0.001142, 10.232041, 2.149138], [2.074666, 8.229578, 2.079299], [2.144504, 10.232041, 0.005775], [0.001142, 8.21534, 4.165838], [0.001142, 10.31576, 6.192225], [2.073427, 8.247303, 6.192225], [2.074666, 10.301879, 4.1516], [0.001142, 8.21534, 8.218612], [0.001142, 10.232041, 10.235313], [2.074666, 8.229578, 10.305151], [2.074666, 10.301879, 8.23285], [4.118326, 0.002503, 0.005775], [4.146967, 2.076027, 2.079299], [6.187592, 0.002503, 2.065418], [6.187592, 2.062146, 0.005775], [4.161205, 0.002503, 4.165838], [4.129242, 2.074788, 6.192225], [6.187592, 0.002503, 6.192225], [6.187592, 2.074788, 4.133875], [4.161205, 0.002503, 8.218612], [4.146967, 2.076027, 10.305151], [6.187592, 0.002503, 10.319032], [6.187592, 2.074788, 8.250575], [4.161205, 4.162566, 0.005775], [4.129242, 6.188953, 2.07806], [6.187592, 4.130603, 2.07806], [6.187592, 6.188953, 0.005775], [4.130495, 4.131857, 4.135129], [4.130477, 6.188953, 6.192225], [6.187592, 4.131838, 6.192225], [6.187592, 6.188953, 4.13511], [4.130495, 4.131857, 8.249322], [4.129242, 6.188953, 10.30639], [6.187592, 4.130603, 10.30639], [6.187592, 6.188953, 8.24934], [4.161205, 8.21534, 0.005775], [4.146967, 10.301879, 2.079299], [6.187592, 8.247303, 2.07806], [6.187592, 10.31576, 0.005775], [4.130495, 8.24605, 4.135129], [4.129242, 10.303118, 6.192225], [6.187592, 8.246068, 6.192225], [6.187592, 10.303118, 4.133875], [4.130495, 8.24605, 8.249322], [4.146967, 10.301879, 10.305151], [6.187592, 8.247303, 10.30639], [6.187592, 10.303118, 8.250575], [8.256858, 0.002503, 0.005775], [8.228217, 2.076027, 2.079299], [10.230679, 0.002503, 2.149138], [10.230679, 2.145866, 0.005775], [8.213979, 0.002503, 4.165838], [8.245942, 2.074788, 6.192225], [10.314399, 0.002503, 6.192225], [10.300518, 2.076027, 4.1516], [8.213979, 0.002503, 8.218612], [8.228217, 2.076027, 10.305151], [10.230679, 0.002503, 10.235313], [10.300518, 2.076027, 8.23285], [8.213979, 4.162566, 0.005775], [8.245942, 6.188953, 2.07806], [10.300518, 4.148328, 2.079299], [10.314399, 6.188953, 0.005775], [8.244688, 4.131857, 4.135129], [8.244707, 6.188953, 6.192225], [10.301757, 4.130603, 6.192225], [10.301757, 6.188953, 4.133875], [8.244688, 4.131857, 8.249322], [8.245942, 6.188953, 10.30639], [10.300518, 4.148328, 10.305151], [10.301757, 6.188953, 8.250575], [8.213979, 8.21534, 0.005775], [8.228217, 10.301879, 2.079299], [10.300518, 8.229578, 2.079299], [10.230679, 10.232041, 0.005775], [8.244688, 8.24605, 4.135129], [8.245942, 10.303118, 6.192225], [10.301757, 8.247303, 6.192225], [10.300518, 10.301879, 4.1516], [8.244688, 8.24605, 8.249322], [8.228217, 10.301879, 10.305151], [10.300518, 8.229578, 10.305151], [10.300518, 10.301879, 8.23285]]}}, {"cell": "clean Σ9(221) tilt boundary", "k_mesh": [4, 4, 2], "energy_eV": -1263693.6479817806, "stress_GPa": [[1.8215, -0.0, -0.0], [-0.0, 0.8446, -0.0224], [-0.0, -0.0224, 0.1522]], "total_site_moment_bohr_magnetons": 0.0, "start_made_by": "relaxation in the learned potential PET-OMat", "start_angstrom": {"symbols": ["Au", "Au", "Au", "Au", "Au", "Au", "Au", "Au", "Au", "Au", "Au", "Au", "Au", "Au", "Au", "Au", "Au", "Au", "Au", "Au", "Au", "Au", "Au", "Au", "Au", "Au", "Au", "Au", "Au", "Au", "Au", "Au", "Au", "Au", "Au", "Au", "Au", "Au", "Au", "Au", "Au", "Au", "Au", "Au", "Au", "Au", "Au", "Au", "Au", "Au", "Au", "Au", "Au", "Au", "Au", "Au", "Au", "Au", "Au", "Au", "Au", "Au", "Au", "Au", "Au", "Au", "Au", "Au", "Au", "Au", "Au", "Au", "Au", "Au", "Au", "Au", "Au", "Au", "Au", "Au", "Au", "Au", "Au", "Au", "Au", "Au", "Au", "Au", "Au", "Au", "Au", "Au", "Au", "Au", "Au", "Au"], "cell": [[8.748961, -0.0, -0.0], [-0.0, 8.748961, -0.0], [-0.0, 0.874896, 22.723757]], "positions": [[0.733412, 8.960013, 17.651786], [2.191572, 2.654693, 18.190773], [0.733412, 5.008933, 18.8799], [2.191572, 7.443583, 19.701152], [0.733412, 1.157521, 20.371398], [2.191572, 3.588873, 20.951993], [0.733412, 5.997183, 21.730097], [2.191572, 8.419217, 22.417087], [0.733412, 1.274692, 0.333305], [2.191572, 3.696726, 1.020296], [0.733412, 6.105035, 1.798399], [2.191572, 8.536388, 2.378995], [0.733412, 2.250326, 3.049241], [2.191572, 4.684976, 3.870492], [0.733412, 7.039216, 4.559619], [2.191572, 0.733896, 5.098607], [2.191572, 6.579051, 16.989356], [0.733412, 2.227644, 15.759791], [2.191572, 4.598527, 15.063931], [0.733412, 7.06246, 14.569688], [2.191572, 0.665099, 13.858661], [0.733412, 3.07793, 13.030464], [2.191572, 5.591557, 12.386317], [0.733412, 8.031318, 11.790418], [2.191572, 1.662591, 10.959975], [0.733412, 4.102352, 10.364076], [2.191572, 6.615979, 9.719929], [0.733412, 9.02881, 8.891731], [2.191572, 2.631449, 8.180705], [0.733412, 5.095382, 7.686462], [2.191572, 7.466265, 6.990602], [0.733412, 3.114858, 5.761037], [3.649732, 8.960013, 17.651786], [5.107893, 2.654693, 18.190773], [3.649732, 5.008933, 18.8799], [5.107893, 7.443583, 19.701152], [3.649732, 1.157521, 20.371398], [5.107893, 3.588873, 20.951993], [3.649732, 5.997183, 21.730097], [5.107893, 8.419217, 22.417087], [3.649732, 1.274692, 0.333305], [5.107893, 3.696726, 1.020296], [3.649732, 6.105035, 1.798399], [5.107893, 8.536388, 2.378995], [3.649732, 2.250326, 3.049241], [5.107893, 4.684976, 3.870492], [3.649732, 7.039216, 4.559619], [5.107893, 0.733896, 5.098607], [5.107893, 6.579051, 16.989356], [3.649732, 2.227644, 15.759791], [5.107893, 4.598527, 15.063931], [3.649732, 7.06246, 14.569688], [5.107893, 0.665099, 13.858661], [3.649732, 3.07793, 13.030464], [5.107893, 5.591557, 12.386317], [3.649732, 8.031318, 11.790418], [5.107893, 1.662591, 10.959975], [3.649732, 4.102352, 10.364076], [5.107893, 6.615979, 9.719929], [3.649732, 9.02881, 8.891731], [5.107893, 2.631449, 8.180705], [3.649732, 5.095382, 7.686462], [5.107893, 7.466265, 6.990602], [3.649732, 3.114858, 5.761037], [6.566053, 8.960013, 17.651786], [8.024213, 2.654693, 18.190773], [6.566053, 5.008933, 18.8799], [8.024213, 7.443583, 19.701152], [6.566053, 1.157521, 20.371398], [8.024213, 3.588873, 20.951993], [6.566053, 5.997183, 21.730097], [8.024213, 8.419217, 22.417087], [6.566053, 1.274692, 0.333305], [8.024213, 3.696726, 1.020296], [6.566053, 6.105035, 1.798399], [8.024213, 8.536388, 2.378995], [6.566053, 2.250326, 3.049241], [8.024213, 4.684976, 3.870492], [6.566053, 7.039216, 4.559619], [8.024213, 0.733896, 5.098607], [8.024213, 6.579051, 16.989356], [6.566053, 2.227644, 15.759791], [8.024213, 4.598527, 15.063931], [6.566053, 7.06246, 14.569688], [8.024213, 0.665099, 13.858661], [6.566053, 3.07793, 13.030464], [8.024213, 5.591557, 12.386317], [6.566053, 8.031318, 11.790418], [8.024213, 1.662591, 10.959975], [6.566053, 4.102352, 10.364076], [8.024213, 6.615979, 9.719929], [6.566053, 9.02881, 8.891731], [8.024213, 2.631449, 8.180705], [6.566053, 5.095382, 7.686462], [8.024213, 7.466265, 6.990602], [6.566053, 3.114858, 5.761037]]}, "relaxed_by_dft_angstrom": {"symbols": ["Au", "Au", "Au", "Au", "Au", "Au", "Au", "Au", "Au", "Au", "Au", "Au", "Au", "Au", "Au", "Au", "Au", "Au", "Au", "Au", "Au", "Au", "Au", "Au", "Au", "Au", "Au", "Au", "Au", "Au", "Au", "Au", "Au", "Au", "Au", "Au", "Au", "Au", "Au", "Au", "Au", "Au", "Au", "Au", "Au", "Au", "Au", "Au", "Au", "Au", "Au", "Au", "Au", "Au", "Au", "Au", "Au", "Au", "Au", "Au", "Au", "Au", "Au", "Au", "Au", "Au", "Au", "Au", "Au", "Au", "Au", "Au", "Au", "Au", "Au", "Au", "Au", "Au", "Au", "Au", "Au", "Au", "Au", "Au", "Au", "Au", "Au", "Au", "Au", "Au", "Au", "Au", "Au", "Au", "Au", "Au"], "cell": [[8.748961, 0.0, 0.0], [0.0, 8.748961, 0.0], [0.0, 0.874896, 22.723757]], "positions": [[0.733412, 8.955521, 17.629233], [2.191572, 2.656861, 18.177018], [0.733412, 5.007063, 18.882518], [2.191572, 7.455437, 19.694462], [0.733412, 1.166417, 20.348328], [2.191572, 3.591299, 20.96301], [0.733412, 6.002419, 21.722182], [2.191572, 8.431066, 22.413244], [0.733412, 1.262843, 0.337149], [2.191572, 3.69149, 1.02821], [0.733412, 6.10261, 1.787383], [2.191572, 8.527492, 2.402065], [0.733412, 2.238472, 3.055931], [2.191572, 4.686846, 3.867875], [0.733412, 7.037048, 4.573375], [2.191572, 0.738388, 5.12116], [2.191572, 6.568374, 16.993431], [0.733412, 2.22723, 15.748321], [2.191572, 4.59751, 15.075037], [0.733412, 7.068918, 14.577137], [2.191572, 0.666951, 13.856788], [0.733412, 3.088457, 13.025806], [2.191572, 5.590352, 12.39871], [0.733412, 8.030089, 11.785881], [2.191572, 1.66382, 10.964511], [0.733412, 4.103557, 10.351683], [2.191572, 6.605452, 9.724587], [0.733412, 9.026958, 8.893605], [2.191572, 2.624991, 8.173255], [0.733412, 5.096399, 7.675355], [2.191572, 7.466679, 7.002071], [0.733412, 3.125535, 5.756962], [3.649732, 8.955521, 17.629233], [5.107893, 2.656861, 18.177018], [3.649732, 5.007063, 18.882518], [5.107893, 7.455437, 19.694462], [3.649732, 1.166417, 20.348328], [5.107893, 3.591299, 20.96301], [3.649732, 6.002419, 21.722182], [5.107893, 8.431066, 22.413244], [3.649732, 1.262843, 0.337149], [5.107893, 3.69149, 1.02821], [3.649732, 6.10261, 1.787383], [5.107893, 8.527492, 2.402065], [3.649732, 2.238472, 3.055931], [5.107893, 4.686846, 3.867875], [3.649732, 7.037048, 4.573375], [5.107893, 0.738388, 5.12116], [5.107893, 6.568374, 16.993431], [3.649732, 2.22723, 15.748321], [5.107893, 4.59751, 15.075037], [3.649732, 7.068918, 14.577137], [5.107893, 0.666951, 13.856788], [3.649732, 3.088457, 13.025806], [5.107893, 5.590352, 12.39871], [3.649732, 8.030089, 11.785881], [5.107893, 1.66382, 10.964511], [3.649732, 4.103557, 10.351683], [5.107893, 6.605452, 9.724587], [3.649732, 9.026958, 8.893605], [5.107893, 2.624991, 8.173255], [3.649732, 5.096399, 7.675355], [5.107893, 7.466679, 7.002071], [3.649732, 3.125535, 5.756962], [6.566053, 8.955521, 17.629233], [8.024213, 2.656861, 18.177018], [6.566053, 5.007063, 18.882518], [8.024213, 7.455437, 19.694462], [6.566053, 1.166417, 20.348328], [8.024213, 3.591299, 20.96301], [6.566053, 6.002419, 21.722182], [8.024213, 8.431066, 22.413244], [6.566053, 1.262843, 0.337149], [8.024213, 3.69149, 1.02821], [6.566053, 6.10261, 1.787383], [8.024213, 8.527492, 2.402065], [6.566053, 2.238472, 3.055931], [8.024213, 4.686846, 3.867875], [6.566053, 7.037048, 4.573375], [8.024213, 0.738388, 5.12116], [8.024213, 6.568374, 16.993431], [6.566053, 2.22723, 15.748321], [8.024213, 4.59751, 15.075037], [6.566053, 7.068918, 14.577137], [8.024213, 0.666951, 13.856788], [6.566053, 3.088457, 13.025806], [8.024213, 5.590352, 12.39871], [6.566053, 8.030089, 11.785881], [8.024213, 1.66382, 10.964511], [6.566053, 4.103557, 10.351683], [8.024213, 6.605452, 9.724587], [6.566053, 9.026958, 8.893605], [8.024213, 2.624991, 8.173255], [6.566053, 5.096399, 7.675355], [8.024213, 7.466679, 7.002071], [6.566053, 3.125535, 5.756962]]}}, {"cell": "Σ9(221) tilt boundary with one I", "site": "in place of one Au, 0.6 Å from site 3, with like sites only 2.92 Å apart, 15 neighbours at 2.75–3.85 Å and the next at 4.18", "energy_from_the_grain_eV": -0.738, "k_mesh": [4, 4, 2], "energy_eV": -1258056.615877285, "stress_GPa": [[0.8161, -0.0, -0.0], [-0.0, -0.2951, 0.1211], [-0.0, 0.1211, -0.8044]], "total_site_moment_bohr_magnetons": 0.0, "start_made_by": "relaxation in the learned potential PET-OMat", "start_angstrom": {"symbols": ["Au", "Au", "Au", "Au", "Au", "Au", "Au", "Au", "Au", "Au", "Au", "Au", "Au", "Au", "Au", "Au", "Au", "Au", "Au", "Au", "Au", "Au", "Au", "Au", "Au", "Au", "Au", "Au", "Au", "Au", "Au", "Au", "Au", "Au", "Au", "Au", "Au", "Au", "Au", "Au", "Au", "Au", "Au", "Au", "Au", "Au", "Au", "Au", "Au", "Au", "Au", "Au", "Au", "Au", "Au", "Au", "Au", "Au", "Au", "Au", "Au", "Au", "Au", "Au", "Au", "Au", "Au", "Au", "Au", "Au", "Au", "Au", "Au", "Au", "Au", "Au", "Au", "Au", "Au", "I", "Au", "Au", "Au", "Au", "Au", "Au", "Au", "Au", "Au", "Au", "Au", "Au", "Au", "Au", "Au", "Au"], "cell": [[8.748961, 0.0, 0.0], [0.0, 8.748961, 0.0], [0.0, 0.874896, 22.723757]], "positions": [[0.735086, 8.942657, 17.632618], [2.193048, 2.649995, 18.178483], [0.734353, 5.000629, 18.878582], [2.189632, 7.464908, 19.677823], [0.734987, 1.184576, 20.338322], [2.189941, 3.603565, 20.959298], [0.732717, 6.027442, 21.700304], [2.194337, 8.473044, 22.390662], [0.730471, 1.27858, 0.337627], [2.204078, 3.725391, 0.971689], [0.725002, 6.162264, 1.724824], [2.178053, 8.570326, 2.419354], [0.739391, 2.277005, 3.036988], [2.219981, 4.723543, 3.738463], [0.756361, 7.025837, 4.528678], [2.244248, 0.796504, 5.142669], [2.194719, 6.552953, 16.994309], [0.736008, 2.206478, 15.762562], [2.19265, 4.575312, 15.088467], [0.736278, 7.052699, 14.59561], [2.195615, 0.64906, 13.873793], [0.737111, 3.052043, 13.056876], [2.195411, 5.582263, 12.42691], [0.741765, 8.020982, 11.814493], [2.201981, 1.647106, 10.946469], [0.741838, 4.069507, 10.434986], [2.204814, 6.615724, 9.7593], [0.72444, 8.978948, 8.909705], [2.189281, 2.554702, 8.126234], [0.806286, 5.043529, 7.812257], [2.189231, 7.435556, 6.977464], [0.806547, 3.35551, 5.701659], [3.650676, 8.943691, 17.620458], [5.108305, 2.649995, 18.178483], [3.650676, 4.998763, 18.876491], [5.111721, 7.464908, 19.677823], [3.650676, 1.185113, 20.328139], [5.111412, 3.603565, 20.959298], [3.650676, 6.038409, 21.673615], [5.107016, 8.473044, 22.390662], [3.650676, 1.27564, 0.328451], [5.097275, 3.725391, 0.971689], [3.650676, 6.171578, 1.723178], [5.1233, 8.570326, 2.419354], [3.650676, 2.262767, 3.028237], [5.081372, 4.723543, 3.738463], [3.650676, 7.069349, 4.551613], [5.057105, 0.796504, 5.142669], [5.106634, 6.552953, 16.994309], [3.650676, 2.213927, 15.752341], [5.108703, 4.575312, 15.088467], [3.650676, 7.046749, 14.583125], [5.105738, 0.64906, 13.873793], [3.650676, 3.065076, 13.030655], [5.105942, 5.582263, 12.42691], [3.650676, 8.03384, 11.80353], [5.099372, 1.647106, 10.946469], [3.650676, 4.088709, 10.377896], [5.096539, 6.615724, 9.7593], [3.650676, 9.000672, 8.853757], [5.112072, 2.554702, 8.126234], [3.650676, 5.075009, 7.73822], [5.112122, 7.435556, 6.977464], [3.650676, 3.224428, 5.728975], [6.566267, 8.942657, 17.632618], [8.025157, 2.649587, 18.18161], [6.567, 5.000629, 18.878582], [8.025157, 7.455478, 19.678706], [6.566366, 1.184576, 20.338322], [8.025157, 3.604977, 20.962828], [6.568636, 6.027442, 21.700304], [8.025157, 8.467941, 22.376231], [6.570882, 1.27858, 0.337627], [8.025157, 3.714391, 0.998648], [6.57635, 6.162264, 1.724824], [8.025157, 8.580817, 2.441454], [6.561962, 2.277005, 3.036988], [8.025157, 4.717696, 3.774627], [6.544992, 7.025837, 4.528678], [8.025157, 0.819774, 5.676013], [8.025157, 6.557704, 16.995642], [6.565345, 2.206478, 15.762562], [8.025157, 4.571311, 15.106736], [6.565075, 7.052699, 14.59561], [8.025157, 0.644305, 13.879357], [6.564242, 3.052043, 13.056876], [8.025157, 5.577616, 12.458127], [6.559588, 8.020982, 11.814493], [8.025157, 1.621255, 10.988462], [6.559515, 4.069507, 10.434986], [8.025157, 6.57285, 9.805307], [6.576913, 8.978948, 8.909705], [8.025157, 2.666925, 8.250602], [6.495067, 5.043529, 7.812257], [8.025157, 7.168076, 7.039654], [6.494806, 3.35551, 5.701659]]}, "relaxed_by_dft_angstrom": {"symbols": ["Au", "Au", "Au", "Au", "Au", "Au", "Au", "Au", "Au", "Au", "Au", "Au", "Au", "Au", "Au", "Au", "Au", "Au", "Au", "Au", "Au", "Au", "Au", "Au", "Au", "Au", "Au", "Au", "Au", "Au", "Au", "Au", "Au", "Au", "Au", "Au", "Au", "Au", "Au", "Au", "Au", "Au", "Au", "Au", "Au", "Au", "Au", "Au", "Au", "Au", "Au", "Au", "Au", "Au", "Au", "Au", "Au", "Au", "Au", "Au", "Au", "Au", "Au", "Au", "Au", "Au", "Au", "Au", "Au", "Au", "Au", "Au", "Au", "Au", "Au", "Au", "Au", "Au", "Au", "I", "Au", "Au", "Au", "Au", "Au", "Au", "Au", "Au", "Au", "Au", "Au", "Au", "Au", "Au", "Au", "Au"], "cell": [[8.748961, 0.0, 0.0], [0.0, 8.748961, 0.0], [0.0, 0.874896, 22.723757]], "positions": [[0.732599, 8.948295, 17.629788], [2.194136, 2.657184, 18.179246], [0.736138, 5.004892, 18.882283], [2.190174, 7.46773, 19.680213], [0.736542, 1.18123, 20.339195], [2.192575, 3.599802, 20.957898], [0.735009, 6.020822, 21.701215], [2.194894, 8.464582, 22.387436], [0.729865, 1.282171, 0.326446], [2.20128, 3.723072, 0.97725], [0.723767, 6.159281, 1.72614], [2.171466, 8.572428, 2.402517], [0.736713, 2.279234, 3.030754], [2.227723, 4.719791, 3.743326], [0.756294, 7.009803, 4.510214], [2.242112, 0.777344, 5.112968], [2.196611, 6.56143, 16.998084], [0.737458, 2.220256, 15.769024], [2.195653, 4.584235, 15.085109], [0.73352, 7.051799, 14.597393], [2.192172, 0.649834, 13.883006], [0.737409, 3.052718, 13.059043], [2.192785, 5.574533, 12.421373], [0.740288, 8.01166, 11.82636], [2.201664, 1.63733, 10.960555], [0.744371, 4.064578, 10.429212], [2.204473, 6.616531, 9.75458], [0.730684, 8.977474, 8.925673], [2.189301, 2.568651, 8.151351], [0.799245, 5.054368, 7.805876], [2.192255, 7.442799, 6.970205], [0.825272, 3.354785, 5.702399], [3.650676, 8.949914, 17.619543], [5.107216, 2.657184, 18.179246], [3.650676, 5.004869, 18.880988], [5.111178, 7.46773, 19.680213], [3.650676, 1.182838, 20.3286], [5.108778, 3.599802, 20.957898], [3.650676, 6.027914, 21.682302], [5.106459, 8.464582, 22.387436], [3.650676, 1.276378, 0.330342], [5.100072, 3.723072, 0.97725], [3.650676, 6.174188, 1.72288], [5.129887, 8.572428, 2.402517], [3.650676, 2.264086, 3.03008], [5.07363, 4.719791, 3.743326], [3.650676, 7.065011, 4.541233], [5.059241, 0.777344, 5.112968], [5.104741, 6.56143, 16.998084], [3.650676, 2.219478, 15.754401], [5.1057, 4.584235, 15.085109], [3.650676, 7.050301, 14.582896], [5.109181, 0.649834, 13.883006], [3.650676, 3.060815, 13.031082], [5.108568, 5.574533, 12.421373], [3.650676, 8.023031, 11.813969], [5.099689, 1.63733, 10.960555], [3.650676, 4.089246, 10.380012], [5.09688, 6.616531, 9.75458], [3.650676, 9.004352, 8.862815], [5.112051, 2.568651, 8.151351], [3.650676, 5.078836, 7.732495], [5.109098, 7.442799, 6.970205], [3.650676, 3.191992, 5.74427], [6.568754, 8.948295, 17.629788], [8.025157, 2.654781, 18.186696], [6.565215, 5.004892, 18.882283], [8.025157, 7.455941, 19.677049], [6.56481, 1.18123, 20.339195], [8.025157, 3.605168, 20.960885], [6.566344, 6.020822, 21.701215], [8.025157, 8.456877, 22.36861], [6.571488, 1.282171, 0.326446], [8.025157, 3.716691, 0.998108], [6.577586, 6.159281, 1.72614], [8.025157, 8.580207, 2.41104], [6.56464, 2.279234, 3.030754], [8.025157, 4.704109, 3.781256], [6.545059, 7.009803, 4.510214], [8.025157, 0.854828, 5.69595], [8.025157, 6.557611, 16.999854], [6.563895, 2.220256, 15.769024], [8.025157, 4.578574, 15.099522], [6.567833, 7.051799, 14.597393], [8.025157, 0.647969, 13.891531], [6.563944, 3.052718, 13.059043], [8.025157, 5.568478, 12.441901], [6.561065, 8.01166, 11.82636], [8.025157, 1.61526, 11.002767], [6.556982, 4.064578, 10.429212], [8.025157, 6.584725, 9.792089], [6.570669, 8.977474, 8.925673], [8.025157, 2.672088, 8.277693], [6.502107, 5.054368, 7.805876], [8.025157, 7.183858, 7.012515], [6.476081, 3.354785, 5.702399]]}}, {"cell": "Σ9(221) tilt boundary with one I", "site": "in place of one Au, 0.8 Å from site 4, with like sites only 2.92 Å apart, 7 neighbours at 2.86–3.09 Å and the next at 3.42", "energy_from_the_grain_eV": -0.682, "k_mesh": [4, 4, 2], "energy_eV": -1258056.5353913202, "stress_GPa": [[0.6008, -0.0, -0.0], [-0.0, -0.3729, 0.1625], [-0.0, 0.1625, -1.0877]], "total_site_moment_bohr_magnetons": 0.0, "start_made_by": "relaxation in the learned potential PET-OMat", "start_angstrom": {"symbols": ["Au", "Au", "Au", "Au", "Au", "Au", "Au", "Au", "Au", "Au", "Au", "Au", "Au", "Au", "Au", "Au", "Au", "Au", "Au", "Au", "Au", "Au", "Au", "Au", "Au", "Au", "Au", "Au", "I", "Au", "Au", "Au", "Au", "Au", "Au", "Au", "Au", "Au", "Au", "Au", "Au", "Au", "Au", "Au", "Au", "Au", "Au", "Au", "Au", "Au", "Au", "Au", "Au", "Au", "Au", "Au", "Au", "Au", "Au", "Au", "Au", "Au", "Au", "Au", "Au", "Au", "Au", "Au", "Au", "Au", "Au", "Au", "Au", "Au", "Au", "Au", "Au", "Au", "Au", "Au", "Au", "Au", "Au", "Au", "Au", "Au", "Au", "Au", "Au", "Au", "Au", "Au", "Au", "Au", "Au", "Au"], "cell": [[8.748961, 0.0, 0.0], [0.0, 8.748961, 0.0], [0.0, 0.874896, 22.723757]], "positions": [[0.734409, 8.957471, 17.643811], [2.192516, 2.667528, 18.182236], [0.734476, 5.017146, 18.885761], [2.192516, 7.47589, 19.698681], [0.732905, 1.198426, 20.339062], [2.192516, 3.622272, 20.958095], [0.732835, 6.038558, 21.706906], [2.192516, 8.482021, 22.391984], [0.731929, 1.306096, 0.317794], [2.192516, 3.74282, 1.001395], [0.733955, 6.175404, 1.742469], [2.192516, 8.575525, 2.374874], [0.733405, 2.288567, 3.01244], [2.192516, 4.783264, 3.789098], [0.720293, 7.097694, 4.564864], [2.192516, 0.76848, 5.044503], [2.192516, 6.576937, 17.007847], [0.727627, 2.21626, 15.771322], [2.192516, 4.574403, 15.130656], [0.729308, 7.031356, 14.595947], [2.192516, 0.623219, 13.945196], [0.727177, 3.060166, 13.069216], [2.192516, 5.507153, 12.446146], [0.736709, 7.953849, 11.859106], [2.192516, 1.58686, 11.084628], [0.742957, 4.016033, 10.370209], [2.192516, 6.436568, 9.766169], [0.678154, 8.801392, 9.107507], [2.192516, 2.088345, 7.766001], [0.698458, 5.110059, 7.699625], [2.192516, 7.407385, 6.98798], [0.654205, 3.316041, 5.626862], [3.650623, 8.957471, 17.643811], [5.109916, 2.667589, 18.188731], [3.650557, 5.017146, 18.885761], [5.108913, 7.477014, 19.698911], [3.652127, 1.198426, 20.339062], [5.110577, 3.622944, 20.965535], [3.652197, 6.038558, 21.706906], [5.110072, 8.482552, 22.399502], [3.653103, 1.306096, 0.317794], [5.110814, 3.742038, 1.007112], [3.651078, 6.175404, 1.742469], [5.109597, 8.588566, 2.402042], [3.651628, 2.288567, 3.01244], [5.135947, 4.789367, 3.784307], [3.664739, 7.097694, 4.564864], [5.101887, 0.814411, 5.120517], [5.106562, 6.574838, 17.013329], [3.657406, 2.21626, 15.771322], [5.11032, 4.581533, 15.130034], [3.655724, 7.031356, 14.595947], [5.1113, 0.645673, 13.889504], [3.657856, 3.060166, 13.069216], [5.120361, 5.545997, 12.457045], [3.648323, 7.953849, 11.859106], [5.113545, 1.639005, 11.004266], [3.642076, 4.016033, 10.370209], [5.145496, 6.498382, 9.774384], [3.706878, 8.801392, 9.107507], [5.148376, 2.65372, 8.186956], [3.686574, 5.110059, 7.699625], [5.112363, 7.528346, 6.999445], [3.730827, 3.316041, 5.626862], [6.566997, 8.956555, 17.645489], [8.024077, 2.667589, 18.188731], [6.566997, 5.018978, 18.890959], [8.02508, 7.477014, 19.698911], [6.566997, 1.200395, 20.345818], [8.023416, 3.622944, 20.965535], [6.566997, 6.041712, 21.711795], [8.023921, 8.482552, 22.399502], [6.566997, 1.305728, 0.335466], [8.02318, 3.742038, 1.007112], [6.566997, 6.185311, 1.750742], [8.024396, 8.588566, 2.402042], [6.566997, 2.295829, 3.040479], [7.998047, 4.789367, 3.784307], [6.566997, 7.126518, 4.579277], [8.032106, 0.814411, 5.120517], [8.027431, 6.574838, 17.013329], [6.566997, 2.213805, 15.771538], [8.023673, 4.581533, 15.130034], [6.566997, 7.061583, 14.613511], [8.022694, 0.645673, 13.889504], [6.566997, 3.069172, 13.067435], [8.013632, 5.545997, 12.457045], [6.566997, 7.997999, 11.818431], [8.020448, 1.639005, 11.004266], [6.566997, 4.067929, 10.376311], [7.988497, 6.498382, 9.774384], [6.566997, 9.024334, 8.922], [7.985618, 2.65372, 8.186956], [6.566997, 5.140515, 7.642506], [8.021631, 7.528346, 6.999445], [6.566997, 3.183673, 5.731343]]}, "relaxed_by_dft_angstrom": {"symbols": ["Au", "Au", "Au", "Au", "Au", "Au", "Au", "Au", "Au", "Au", "Au", "Au", "Au", "Au", "Au", "Au", "Au", "Au", "Au", "Au", "Au", "Au", "Au", "Au", "Au", "Au", "Au", "Au", "I", "Au", "Au", "Au", "Au", "Au", "Au", "Au", "Au", "Au", "Au", "Au", "Au", "Au", "Au", "Au", "Au", "Au", "Au", "Au", "Au", "Au", "Au", "Au", "Au", "Au", "Au", "Au", "Au", "Au", "Au", "Au", "Au", "Au", "Au", "Au", "Au", "Au", "Au", "Au", "Au", "Au", "Au", "Au", "Au", "Au", "Au", "Au", "Au", "Au", "Au", "Au", "Au", "Au", "Au", "Au", "Au", "Au", "Au", "Au", "Au", "Au", "Au", "Au", "Au", "Au", "Au", "Au"], "cell": [[8.748961, 0.0, 0.0], [0.0, 8.748961, 0.0], [0.0, 0.874896, 22.723757]], "positions": [[0.735058, 8.962144, 17.645066], [2.192516, 2.674331, 18.18261], [0.734262, 5.021525, 18.888642], [2.192516, 7.480508, 19.70261], [0.732963, 1.200097, 20.34146], [2.192516, 3.622615, 20.957553], [0.732636, 6.037824, 21.708275], [2.192516, 8.48312, 22.394183], [0.731568, 1.310888, 0.318932], [2.192516, 3.740565, 1.004159], [0.735125, 6.169218, 1.738502], [2.192516, 8.574821, 2.366097], [0.733153, 2.293358, 3.022271], [2.192516, 4.775486, 3.796722], [0.710841, 7.085217, 4.553387], [2.192516, 0.737625, 5.012674], [2.192516, 6.58166, 17.0126], [0.727673, 2.219436, 15.772912], [2.192516, 4.578289, 15.133357], [0.728367, 7.02879, 14.598833], [2.192516, 0.623547, 13.948132], [0.732372, 3.055814, 13.071753], [2.192516, 5.516668, 12.45254], [0.73995, 7.963477, 11.863763], [2.192516, 1.598147, 11.064534], [0.751952, 4.01762, 10.383125], [2.192516, 6.452914, 9.773116], [0.667446, 8.798606, 9.113059], [2.192516, 1.979185, 7.663122], [0.701213, 5.104912, 7.732146], [2.192516, 7.364673, 6.970936], [0.628459, 3.343774, 5.636913], [3.649974, 8.962144, 17.645066], [5.108861, 2.673736, 18.184824], [3.650771, 5.021525, 18.888642], [5.108115, 7.480017, 19.69749], [3.65207, 1.200097, 20.34146], [5.112039, 3.623755, 20.960096], [3.652397, 6.037824, 21.708275], [5.109701, 8.482605, 22.39355], [3.653465, 1.310888, 0.318932], [5.112412, 3.736392, 1.00234], [3.649907, 6.169218, 1.738502], [5.108334, 8.587242, 2.393817], [3.65188, 2.293358, 3.022271], [5.14503, 4.786582, 3.771143], [3.674191, 7.085217, 4.553387], [5.098402, 0.810903, 5.113608], [5.104046, 6.579297, 17.013185], [3.657359, 2.219436, 15.772912], [5.113315, 4.581447, 15.130436], [3.656665, 7.02879, 14.598833], [5.108648, 0.643225, 13.888762], [3.652661, 3.055814, 13.071753], [5.118263, 5.547802, 12.46174], [3.645083, 7.963477, 11.863763], [5.112412, 1.640721, 11.003599], [3.63308, 4.01762, 10.383125], [5.146669, 6.507499, 9.784217], [3.717586, 8.798606, 9.113059], [5.146029, 2.679982, 8.216052], [3.683819, 5.104912, 7.732146], [5.11389, 7.522605, 6.996783], [3.756574, 3.343774, 5.636913], [6.566997, 8.959373, 17.646214], [8.025132, 2.673736, 18.184824], [6.566997, 5.023945, 18.885112], [8.025878, 7.480017, 19.69749], [6.566997, 1.203983, 20.341948], [8.021954, 3.623755, 20.960096], [6.566997, 6.041521, 21.707474], [8.024292, 8.482605, 22.39355], [6.566997, 1.304347, 0.334234], [8.021582, 3.736392, 1.00234], [6.566997, 6.183399, 1.736436], [8.025659, 8.587242, 2.393817], [6.566997, 2.293856, 3.043373], [7.988964, 4.786582, 3.771143], [6.566997, 7.13039, 4.569934], [8.035591, 0.810903, 5.113608], [8.029947, 6.579297, 17.013185], [6.566997, 2.209529, 15.770136], [8.020678, 4.581447, 15.130436], [6.566997, 7.064903, 14.617708], [8.025345, 0.643225, 13.888762], [6.566997, 3.061522, 13.070433], [8.01573, 5.547802, 12.46174], [6.566997, 8.000521, 11.823323], [8.021581, 1.640721, 11.003599], [6.566997, 4.07369, 10.397846], [7.987324, 6.507499, 9.784217], [6.566997, 9.042584, 8.903671], [7.987964, 2.679982, 8.216052], [6.566997, 5.144295, 7.654973], [8.020103, 7.522605, 6.996783], [6.566997, 3.166658, 5.748507]]}}, {"cell": "Σ9(221) tilt boundary with one I", "site": "in place of one Au, 0.7 Å from site 6, with like sites only 2.92 Å apart, 14 neighbours at 2.80–3.70 Å and the next at 4.18", "energy_from_the_grain_eV": -0.62, "k_mesh": [4, 4, 2], "energy_eV": -1258056.4958466883, "stress_GPa": [[0.3907, -0.0, -0.0], [-0.0, -0.4798, -0.031], [-0.0, -0.031, -0.8307]], "total_site_moment_bohr_magnetons": 0.0, "start_made_by": "relaxation in the learned potential PET-OMat", "start_angstrom": {"symbols": ["Au", "Au", "Au", "Au", "Au", "Au", "Au", "Au", "Au", "Au", "Au", "Au", "Au", "Au", "Au", "Au", "Au", "Au", "Au", "Au", "Au", "Au", "Au", "Au", "Au", "Au", "Au", "Au", "Au", "Au", "Au", "Au", "Au", "Au", "Au", "Au", "Au", "Au", "Au", "Au", "Au", "Au", "Au", "Au", "Au", "Au", "Au", "Au", "Au", "Au", "Au", "Au", "Au", "Au", "Au", "Au", "Au", "Au", "Au", "Au", "Au", "Au", "Au", "Au", "Au", "Au", "I", "Au", "Au", "Au", "Au", "Au", "Au", "Au", "Au", "Au", "Au", "Au", "Au", "Au", "Au", "Au", "Au", "Au", "Au", "Au", "Au", "Au", "Au", "Au", "Au", "Au", "Au", "Au", "Au", "Au"], "cell": [[8.748961, 0.0, 0.0], [0.0, 8.748961, 0.0], [0.0, 0.874896, 22.723757]], "positions": [[0.79731, 8.968037, 17.661258], [2.192516, 2.717195, 18.178323], [0.765723, 5.048351, 18.938514], [2.192516, 7.469584, 19.72761], [0.758945, 1.166918, 20.444201], [2.192516, 3.594488, 21.016835], [0.718752, 6.000053, 21.739275], [2.192516, 8.408672, 22.47062], [0.747527, 1.239242, 0.419583], [2.192516, 3.691739, 1.051489], [0.735294, 6.089063, 1.81205], [2.192516, 8.502901, 2.472505], [0.733434, 2.248092, 3.085307], [2.192516, 4.698158, 3.894569], [0.731928, 7.044804, 4.600465], [2.192516, 0.760792, 5.153969], [2.192516, 6.56518, 16.962964], [0.721845, 2.233319, 15.751448], [2.192516, 4.584537, 15.070195], [0.763604, 7.053889, 14.455712], [2.192516, 0.689677, 13.837904], [0.735656, 3.08661, 13.023318], [2.192516, 5.575417, 12.359759], [0.734777, 8.05298, 11.747054], [2.192516, 1.683529, 10.953669], [0.732438, 4.105545, 10.339458], [2.192516, 6.613313, 9.712179], [0.731798, 9.046211, 8.897683], [2.192516, 2.637403, 8.16857], [0.734798, 5.113803, 7.672701], [2.192516, 7.486827, 7.015137], [0.73034, 3.14307, 5.7683], [3.587723, 8.968037, 17.661258], [5.003126, 2.494929, 18.285992], [3.61931, 5.048351, 18.938514], [5.098902, 7.48161, 19.707052], [3.626088, 1.166918, 20.444201], [5.10191, 3.57869, 21.041538], [3.666281, 6.000053, 21.739275], [5.118179, 8.403836, 22.458179], [3.637506, 1.239242, 0.419583], [5.115362, 3.692613, 1.053738], [3.649739, 6.089063, 1.81205], [5.109494, 8.519325, 2.440317], [3.651599, 2.248092, 3.085307], [5.109621, 4.697788, 3.885518], [3.653105, 7.044804, 4.600465], [5.109364, 0.754653, 5.143452], [4.994268, 6.757148, 16.850459], [3.663188, 2.233319, 15.751448], [5.101178, 4.611846, 15.043459], [3.621429, 7.053889, 14.455712], [5.108487, 0.672731, 13.85492], [3.649376, 3.08661, 13.023318], [5.113446, 5.58874, 12.361711], [3.650256, 8.05298, 11.747054], [5.113055, 1.682265, 10.970441], [3.652595, 4.105545, 10.339458], [5.11117, 6.614357, 9.7146], [3.653235, 9.046211, 8.897683], [5.10882, 2.641433, 8.176939], [3.650235, 5.113803, 7.672701], [5.108551, 7.485767, 7.01582], [3.654693, 3.14307, 5.7683], [6.566997, 8.939854, 17.666829], [8.130868, 2.494929, 18.285992], [6.566997, 4.83072, 18.292726], [8.035092, 7.48161, 19.707052], [6.566997, 1.159262, 20.410218], [8.032084, 3.57869, 21.041538], [6.566997, 5.986093, 21.696187], [8.015815, 8.403836, 22.458179], [6.566997, 1.245492, 0.388446], [8.018632, 3.692613, 1.053738], [6.566997, 6.097691, 1.821921], [8.0245, 8.519325, 2.440317], [6.566997, 2.242902, 3.079905], [8.024372, 4.697788, 3.885518], [6.566997, 7.048392, 4.600413], [8.02463, 0.754653, 5.143452], [8.139726, 6.757148, 16.850459], [6.566997, 2.212312, 15.780282], [8.032816, 4.611846, 15.043459], [6.566997, 7.055926, 14.495282], [8.025507, 0.672731, 13.85492], [6.566997, 3.089247, 13.046841], [8.020547, 5.58874, 12.361711], [6.566997, 8.053434, 11.759193], [8.020939, 1.682265, 10.970441], [6.566997, 4.102079, 10.34578], [8.022824, 6.614357, 9.7146], [6.566997, 9.048657, 8.894488], [8.025174, 2.641433, 8.176939], [6.566997, 5.11281, 7.674187], [8.025443, 7.485767, 7.01582], [6.566997, 3.141971, 5.767722]]}, "relaxed_by_dft_angstrom": {"symbols": ["Au", "Au", "Au", "Au", "Au", "Au", "Au", "Au", "Au", "Au", "Au", "Au", "Au", "Au", "Au", "Au", "Au", "Au", "Au", "Au", "Au", "Au", "Au", "Au", "Au", "Au", "Au", "Au", "Au", "Au", "Au", "Au", "Au", "Au", "Au", "Au", "Au", "Au", "Au", "Au", "Au", "Au", "Au", "Au", "Au", "Au", "Au", "Au", "Au", "Au", "Au", "Au", "Au", "Au", "Au", "Au", "Au", "Au", "Au", "Au", "Au", "Au", "Au", "Au", "Au", "Au", "I", "Au", "Au", "Au", "Au", "Au", "Au", "Au", "Au", "Au", "Au", "Au", "Au", "Au", "Au", "Au", "Au", "Au", "Au", "Au", "Au", "Au", "Au", "Au", "Au", "Au", "Au", "Au", "Au", "Au"], "cell": [[8.748961, 0.0, 0.0], [0.0, 8.748961, 0.0], [0.0, 0.874896, 22.723757]], "positions": [[0.804027, 8.976284, 17.66813], [2.192516, 2.744031, 18.169505], [0.762231, 5.052997, 18.98397], [2.192516, 7.463965, 19.737109], [0.757917, 1.159208, 20.4501], [2.192516, 3.586002, 21.022298], [0.712937, 5.999306, 21.752664], [2.192516, 8.402954, 22.468179], [0.744204, 1.248788, 0.410593], [2.192516, 3.699548, 1.053911], [0.735669, 6.097592, 1.816726], [2.192516, 8.514699, 2.45641], [0.732769, 2.250177, 3.081385], [2.192516, 4.692044, 3.897064], [0.732642, 7.038019, 4.594465], [2.192516, 0.750219, 5.140798], [2.192516, 6.556078, 16.99301], [0.712687, 2.243266, 15.753412], [2.192516, 4.593215, 15.076214], [0.76803, 7.061915, 14.459485], [2.192516, 0.697652, 13.848617], [0.737098, 3.087514, 13.022522], [2.192516, 5.576488, 12.360443], [0.738163, 8.054436, 11.748379], [2.192516, 1.684572, 10.952039], [0.732701, 4.108828, 10.339244], [2.192516, 6.613078, 9.708105], [0.732077, 9.040076, 8.896381], [2.192516, 2.63547, 8.171396], [0.736017, 5.108565, 7.666885], [2.192516, 7.484385, 7.007473], [0.731111, 3.127603, 5.767277], [3.581006, 8.976284, 17.66813], [4.98613, 2.486954, 18.295205], [3.622802, 5.052997, 18.98397], [5.107311, 7.473565, 19.713296], [3.627116, 1.159208, 20.4501], [5.107198, 3.583002, 21.04234], [3.672096, 5.999306, 21.752664], [5.122182, 8.405963, 22.457656], [3.640829, 1.248788, 0.410593], [5.117369, 3.702523, 1.061764], [3.649363, 6.097592, 1.816726], [5.107093, 8.527085, 2.432392], [3.652264, 2.250177, 3.081385], [5.107831, 4.694996, 3.890842], [3.652391, 7.038019, 4.594465], [5.109362, 0.746326, 5.139304], [4.972241, 6.764273, 16.860842], [3.672346, 2.243266, 15.753412], [5.101755, 4.619411, 15.022168], [3.617003, 7.061915, 14.459485], [5.105544, 0.67162, 13.845968], [3.647935, 3.087514, 13.022522], [5.114344, 5.596842, 12.356198], [3.64687, 8.054436, 11.748379], [5.111465, 1.680563, 10.964456], [3.652332, 4.108828, 10.339244], [5.110291, 6.611412, 9.711224], [3.652956, 9.040076, 8.896381], [5.108492, 2.635859, 8.175589], [3.649016, 5.108565, 7.666885], [5.108962, 7.478091, 7.012001], [3.653922, 3.127603, 5.767277], [6.566997, 8.940697, 17.678318], [8.147864, 2.486954, 18.295205], [6.566997, 4.798348, 18.200956], [8.026682, 7.473565, 19.713296], [6.566997, 1.166843, 20.415608], [8.026796, 3.583002, 21.04234], [6.566997, 5.987321, 21.706949], [8.011811, 8.405963, 22.457656], [6.566997, 1.256563, 0.386347], [8.016625, 3.702523, 1.061764], [6.566997, 6.107549, 1.834963], [8.026901, 8.527085, 2.432392], [6.566997, 2.241952, 3.077633], [8.026162, 4.694996, 3.890842], [6.566997, 7.047909, 4.597837], [8.024632, 0.746326, 5.139304], [8.161752, 6.764273, 16.860842], [6.566997, 2.194246, 15.766547], [8.032239, 4.619411, 15.022168], [6.566997, 7.062136, 14.510614], [8.02845, 0.67162, 13.845968], [6.566997, 3.085593, 13.036483], [8.01965, 5.596842, 12.356198], [6.566997, 8.052464, 11.757353], [8.022529, 1.680563, 10.964456], [6.566997, 4.101072, 10.342423], [8.023702, 6.611412, 9.711224], [6.566997, 9.041608, 8.890052], [8.025502, 2.635859, 8.175589], [6.566997, 5.10638, 7.670208], [8.025032, 7.478091, 7.012001], [6.566997, 3.130488, 5.767053]]}}, {"cell": "clean Σ11(113) tilt boundary", "k_mesh": [4, 4, 2], "energy_eV": -1263695.1050534805, "stress_GPa": [[1.6013, 0.0228, -0.0602], [0.0228, 1.009, -0.0839], [-0.0602, -0.0839, 0.1366]], "total_site_moment_bohr_magnetons": 0.0, "start_made_by": "relaxation in the learned potential PET-OMat", "start_angstrom": {"symbols": ["Au", "Au", "Au", "Au", "Au", "Au", "Au", "Au", "Au", "Au", "Au", "Au", "Au", "Au", "Au", "Au", "Au", "Au", "Au", "Au", "Au", "Au", "Au", "Au", "Au", "Au", "Au", "Au", "Au", "Au", "Au", "Au", "Au", "Au", "Au", "Au", "Au", "Au", "Au", "Au", "Au", "Au", "Au", "Au", "Au", "Au", "Au", "Au", "Au", "Au", "Au", "Au", "Au", "Au", "Au", "Au", "Au", "Au", "Au", "Au", "Au", "Au", "Au", "Au", "Au", "Au", "Au", "Au", "Au", "Au", "Au", "Au", "Au", "Au", "Au", "Au", "Au", "Au", "Au", "Au", "Au", "Au", "Au", "Au", "Au", "Au", "Au", "Au", "Au", "Au", "Au", "Au", "Au", "Au", "Au", "Au"], "cell": [[8.748961, 0.0, -0.0], [0.0, 9.672341, 0.0], [-1.45816, 0.322411, 20.203903]], "positions": [[1.474496, 0.889188, 15.903014], [1.472455, 3.501271, 17.052538], [0.012107, 1.27836, 18.371809], [0.009896, 3.880504, 19.562474], [2.925532, 1.340649, 0.649553], [2.923322, 3.942793, 1.840217], [1.462973, 1.719882, 3.159488], [1.460933, 4.331966, 4.309012], [0.013176, 3.117841, 14.535569], [1.46879, 0.89803, 13.159774], [1.469209, 3.515287, 12.022887], [0.009664, 1.307419, 10.686783], [2.925765, 3.913735, 9.525243], [1.46622, 1.705866, 8.18914], [1.466639, 4.323123, 7.052253], [2.922253, 2.103312, 5.676458], [2.932656, 5.725358, 15.903014], [2.930615, 8.337442, 17.052538], [1.470267, 6.114531, 18.371809], [1.468057, 8.716675, 19.562474], [4.383692, 6.17682, 0.649553], [4.381482, 8.778964, 1.840217], [2.921134, 6.556053, 3.159488], [2.919093, 9.168136, 4.309012], [1.471336, 7.954012, 14.535569], [2.92695, 5.734201, 13.159774], [2.927369, 8.351458, 12.022887], [1.467824, 6.143589, 10.686783], [4.383925, 8.749905, 9.525243], [2.92438, 6.542037, 8.18914], [2.924799, 9.159294, 7.052253], [4.380413, 6.939483, 5.676458], [4.390816, 0.889188, 15.903014], [4.388776, 3.501271, 17.052538], [2.928428, 1.27836, 18.371809], [2.926217, 3.880504, 19.562474], [5.841853, 1.340649, 0.649553], [5.839642, 3.942793, 1.840217], [4.379294, 1.719882, 3.159488], [4.377253, 4.331966, 4.309012], [2.929496, 3.117841, 14.535569], [4.38511, 0.89803, 13.159774], [4.385529, 3.515287, 12.022887], [2.925984, 1.307419, 10.686783], [5.842086, 3.913735, 9.525243], [4.382541, 1.705866, 8.18914], [4.382959, 4.323123, 7.052253], [5.838574, 2.103312, 5.676458], [5.848977, 5.725358, 15.903014], [5.846936, 8.337442, 17.052538], [4.386588, 6.114531, 18.371809], [4.384377, 8.716675, 19.562474], [7.300013, 6.17682, 0.649553], [7.297802, 8.778964, 1.840217], [5.837454, 6.556053, 3.159488], [5.835413, 9.168136, 4.309012], [4.387656, 7.954012, 14.535569], [5.84327, 5.734201, 13.159774], [5.843689, 8.351458, 12.022887], [4.384144, 6.143589, 10.686783], [7.300246, 8.749905, 9.525243], [5.840701, 6.542037, 8.18914], [5.84112, 9.159294, 7.052253], [7.296734, 6.939483, 5.676458], [7.307137, 0.889188, 15.903014], [7.305096, 3.501271, 17.052538], [5.844748, 1.27836, 18.371809], [5.842537, 3.880504, 19.562474], [0.009212, 1.340649, 0.649553], [0.007001, 3.942793, 1.840217], [7.295614, 1.719882, 3.159488], [7.293574, 4.331966, 4.309012], [5.845817, 3.117841, 14.535569], [7.301431, 0.89803, 13.159774], [7.30185, 3.515287, 12.022887], [5.842305, 1.307419, 10.686783], [0.009445, 3.913735, 9.525243], [7.298861, 1.705866, 8.18914], [7.29928, 4.323123, 7.052253], [0.005933, 2.103312, 5.676458], [0.016336, 5.725358, 15.903014], [0.014295, 8.337442, 17.052538], [7.302908, 6.114531, 18.371809], [7.300698, 8.716675, 19.562474], [1.467372, 6.17682, 0.649553], [1.465161, 8.778964, 1.840217], [0.004813, 6.556053, 3.159488], [0.002772, 9.168136, 4.309012], [7.303977, 7.954012, 14.535569], [0.010629, 5.734201, 13.159774], [0.011048, 8.351458, 12.022887], [7.300465, 6.143589, 10.686783], [1.467605, 8.749905, 9.525243], [0.00806, 6.542037, 8.18914], [0.008479, 9.159294, 7.052253], [1.464093, 6.939483, 5.676458]]}, "relaxed_by_dft_angstrom": {"symbols": ["Au", "Au", "Au", "Au", "Au", "Au", "Au", "Au", "Au", "Au", "Au", "Au", "Au", "Au", "Au", "Au", "Au", "Au", "Au", "Au", "Au", "Au", "Au", "Au", "Au", "Au", "Au", "Au", "Au", "Au", "Au", "Au", "Au", "Au", "Au", "Au", "Au", "Au", "Au", "Au", "Au", "Au", "Au", "Au", "Au", "Au", "Au", "Au", "Au", "Au", "Au", "Au", "Au", "Au", "Au", "Au", "Au", "Au", "Au", "Au", "Au", "Au", "Au", "Au", "Au", "Au", "Au", "Au", "Au", "Au", "Au", "Au", "Au", "Au", "Au", "Au", "Au", "Au", "Au", "Au", "Au", "Au", "Au", "Au", "Au", "Au", "Au", "Au", "Au", "Au", "Au", "Au", "Au", "Au", "Au", "Au"], "cell": [[8.748961, 0.0, 0.0], [0.0, 9.672341, 0.0], [-1.45816, 0.322411, 20.203903]], "positions": [[1.462733, 0.82337, 15.901835], [1.465332, 3.448402, 17.048125], [0.008065, 1.247848, 18.374719], [0.009498, 3.867455, 19.557189], [2.92593, 1.353698, 0.654838], [2.927363, 3.973306, 1.837307], [1.470097, 1.772751, 3.163901], [1.472696, 4.397784, 4.310191], [0.010022, 3.039723, 14.536268], [1.473554, 0.843399, 13.15572], [1.470501, 3.47619, 12.028495], [0.010741, 1.298794, 10.679949], [2.924688, 3.92236, 9.532078], [1.464928, 1.744964, 8.183531], [1.461875, 4.377754, 7.056307], [2.925407, 2.181431, 5.675758], [2.920893, 5.65954, 15.901835], [2.923492, 8.284573, 17.048125], [1.466226, 6.084018, 18.374719], [1.467659, 8.703626, 19.557189], [4.384091, 6.189869, 0.654838], [4.385524, 8.809476, 1.837307], [2.928257, 6.608922, 3.163901], [2.930856, 9.233954, 4.310191], [1.468182, 7.875893, 14.536268], [2.931714, 5.67957, 13.15572], [2.928662, 8.31236, 12.028495], [1.468901, 6.134964, 10.679949], [4.382848, 8.75853, 9.532078], [2.923088, 6.581134, 8.183531], [2.920035, 9.213925, 7.056307], [4.383567, 7.017601, 5.675758], [4.379053, 0.82337, 15.901835], [4.381652, 3.448402, 17.048125], [2.924386, 1.247848, 18.374719], [2.925819, 3.867455, 19.557189], [5.842251, 1.353698, 0.654838], [5.843684, 3.973306, 1.837307], [4.386417, 1.772751, 3.163901], [4.389017, 4.397784, 4.310191], [2.926343, 3.039723, 14.536268], [4.389874, 0.843399, 13.15572], [4.386822, 3.47619, 12.028495], [2.927061, 1.298794, 10.679949], [5.841008, 3.92236, 9.532078], [4.381248, 1.744964, 8.183531], [4.378195, 4.377754, 7.056307], [5.841727, 2.181431, 5.675758], [5.837213, 5.65954, 15.901835], [5.839812, 8.284573, 17.048125], [4.382546, 6.084018, 18.374719], [4.383979, 8.703626, 19.557189], [7.300411, 6.189869, 0.654838], [7.301844, 8.809476, 1.837307], [5.844578, 6.608922, 3.163901], [5.847177, 9.233954, 4.310191], [4.384503, 7.875893, 14.536268], [5.848035, 5.67957, 13.15572], [5.844982, 8.31236, 12.028495], [4.385221, 6.134964, 10.679949], [7.299168, 8.75853, 9.532078], [5.839408, 6.581134, 8.183531], [5.836355, 9.213925, 7.056307], [7.299887, 7.017601, 5.675758], [7.295373, 0.82337, 15.901835], [7.297973, 3.448402, 17.048125], [5.840706, 1.247848, 18.374719], [5.842139, 3.867455, 19.557189], [0.00961, 1.353698, 0.654838], [0.011043, 3.973306, 1.837307], [7.302738, 1.772751, 3.163901], [7.305337, 4.397784, 4.310191], [5.842663, 3.039723, 14.536268], [7.306195, 0.843399, 13.15572], [7.303142, 3.47619, 12.028495], [5.843382, 1.298794, 10.679949], [0.008368, 3.92236, 9.532078], [7.297568, 1.744964, 8.183531], [7.294516, 4.377754, 7.056307], [0.009086, 2.181431, 5.675758], [0.004572, 5.65954, 15.901835], [0.007172, 8.284573, 17.048125], [7.298866, 6.084018, 18.374719], [7.300299, 8.703626, 19.557189], [1.46777, 6.189869, 0.654838], [1.469203, 8.809476, 1.837307], [0.011937, 6.608922, 3.163901], [0.014536, 9.233954, 4.310191], [7.300823, 7.875893, 14.536268], [0.015394, 5.67957, 13.15572], [0.012341, 8.31236, 12.028495], [7.301542, 6.134964, 10.679949], [1.466528, 8.75853, 9.532078], [0.006767, 6.581134, 8.183531], [0.003715, 9.213925, 7.056307], [1.467247, 7.017601, 5.675758]]}}, {"cell": "Σ11(113) tilt boundary with one I", "site": "in place of one Au, 0.4 Å from site 1, with like sites only 2.75 Å apart, 11 neighbours at 2.73–3.25 Å and the next at 3.80", "energy_from_the_grain_eV": -0.476, "k_mesh": [4, 4, 2], "energy_eV": -1258057.8023085424, "stress_GPa": [[0.2984, 0.0011, 0.0234], [0.0011, -0.5236, 0.0632], [0.0234, 0.0632, -0.9736]], "total_site_moment_bohr_magnetons": 0.0, "start_made_by": "relaxation in the learned potential PET-OMat", "start_angstrom": {"symbols": ["Au", "Au", "Au", "Au", "Au", "Au", "Au", "Au", "Au", "Au", "Au", "Au", "Au", "Au", "Au", "Au", "Au", "Au", "Au", "Au", "Au", "Au", "Au", "Au", "Au", "Au", "Au", "Au", "Au", "Au", "Au", "Au", "Au", "Au", "Au", "Au", "Au", "Au", "Au", "Au", "Au", "Au", "Au", "Au", "Au", "Au", "Au", "Au", "Au", "Au", "Au", "Au", "Au", "Au", "Au", "Au", "Au", "Au", "Au", "Au", "Au", "Au", "Au", "Au", "Au", "Au", "Au", "Au", "Au", "Au", "Au", "I", "Au", "Au", "Au", "Au", "Au", "Au", "Au", "Au", "Au", "Au", "Au", "Au", "Au", "Au", "Au", "Au", "Au", "Au", "Au", "Au", "Au", "Au", "Au", "Au"], "cell": [[8.748961, 0.0, 0.0], [0.0, 9.672341, 0.0], [-1.45816, 0.322411, 20.203903]], "positions": [[1.458438, 0.764748, 15.913458], [1.463326, 3.407178, 17.016195], [0.005339, 1.240445, 18.367874], [0.021083, 3.886576, 19.508167], [2.927695, 1.434249, 0.631785], [2.930706, 4.057611, 1.791261], [1.462461, 1.911364, 3.167453], [1.54483, 4.535117, 4.276864], [0.00177, 2.968806, 14.552736], [1.475567, 0.764912, 13.177258], [1.478782, 3.408536, 12.076256], [0.014368, 1.199876, 10.730934], [2.926288, 3.901348, 9.554304], [1.475353, 1.745381, 8.245332], [1.460327, 4.368718, 7.054272], [2.928918, 2.257454, 5.683231], [2.915052, 5.611885, 15.89618], [2.923363, 8.246105, 17.040899], [1.464316, 6.082997, 18.347403], [1.469129, 8.731505, 19.532184], [4.377887, 6.246891, 0.604644], [4.371371, 8.941559, 1.795485], [2.933735, 6.769646, 3.114308], [2.937375, 9.364623, 4.305363], [1.464419, 7.813261, 14.537367], [2.932534, 5.627071, 13.157348], [2.92833, 8.252789, 12.033501], [1.478172, 6.099719, 10.675097], [4.36943, 8.712066, 9.545742], [2.92415, 6.569666, 8.155265], [2.920316, 9.255203, 7.061353], [4.377621, 7.090709, 5.656315], [4.375476, 0.770354, 15.912194], [4.381181, 3.413231, 17.045396], [2.926164, 1.240786, 18.36665], [2.9165, 3.887128, 19.507111], [5.845101, 1.41985, 0.63826], [5.834222, 4.053978, 1.796331], [4.403962, 1.910773, 3.1662], [4.331929, 4.533508, 4.277065], [2.928465, 2.980536, 14.544109], [4.387654, 0.763428, 13.176], [4.380951, 3.407973, 12.076583], [2.927963, 1.260601, 10.714277], [5.789745, 3.85123, 9.643752], [4.374173, 1.745471, 8.245851], [4.37894, 4.369127, 7.054919], [5.813296, 2.124271, 5.758556], [5.830869, 5.606564, 15.888767], [5.836932, 8.243793, 17.041115], [4.386059, 6.081562, 18.353686], [4.386655, 8.727879, 19.53738], [7.302522, 6.229991, 0.631993], [7.305817, 8.889722, 1.796706], [5.798278, 6.789721, 3.070138], [5.82548, 9.366937, 4.283232], [4.382343, 7.8115, 14.537711], [5.850566, 5.608718, 13.147201], [5.846345, 8.227194, 12.034007], [4.379643, 6.099511, 10.675674], [7.300794, 8.649399, 9.539209], [5.844297, 6.54443, 8.14655], [5.769209, 9.218968, 7.093619], [7.302204, 7.367346, 5.674385], [7.288831, 0.767737, 15.918145], [7.292409, 3.415772, 17.050023], [5.839405, 1.24394, 18.373922], [5.842202, 3.890657, 19.542333], [0.010447, 1.419577, 0.638357], [0.026342, 4.053478, 1.79724], [7.307892, 1.865, 3.142795], [7.311662, 4.657797, 4.618863], [5.842373, 2.970455, 14.559854], [7.305822, 0.748452, 13.185597], [7.302874, 3.381986, 12.074642], [5.842311, 1.198736, 10.730446], [0.062766, 3.852248, 9.64224], [7.300368, 1.600283, 8.285932], [7.294119, 4.219012, 7.351117], [0.043358, 2.123372, 5.757341], [0.000507, 5.608177, 15.887451], [0.003081, 8.243361, 17.040828], [7.29465, 6.081251, 18.352314], [7.300404, 8.727024, 19.536807], [1.477562, 6.246108, 0.604481], [1.491354, 8.941758, 1.795542], [0.068443, 6.789739, 3.069272], [0.049354, 9.366059, 4.282834], [7.297732, 7.800715, 14.539254], [0.014276, 5.608341, 13.145343], [0.011159, 8.227328, 12.033807], [7.302458, 6.048432, 10.666515], [1.48219, 8.712783, 9.545798], [0.004882, 6.543893, 8.147014], [0.071909, 9.218062, 7.093057], [1.476947, 7.090583, 5.6564]]}, "relaxed_by_dft_angstrom": {"symbols": ["Au", "Au", "Au", "Au", "Au", "Au", "Au", "Au", "Au", "Au", "Au", "Au", "Au", "Au", "Au", "Au", "Au", "Au", "Au", "Au", "Au", "Au", "Au", "Au", "Au", "Au", "Au", "Au", "Au", "Au", "Au", "Au", "Au", "Au", "Au", "Au", "Au", "Au", "Au", "Au", "Au", "Au", "Au", "Au", "Au", "Au", "Au", "Au", "Au", "Au", "Au", "Au", "Au", "Au", "Au", "Au", "Au", "Au", "Au", "Au", "Au", "Au", "Au", "Au", "Au", "Au", "Au", "Au", "Au", "Au", "Au", "I", "Au", "Au", "Au", "Au", "Au", "Au", "Au", "Au", "Au", "Au", "Au", "Au", "Au", "Au", "Au", "Au", "Au", "Au", "Au", "Au", "Au", "Au", "Au", "Au"], "cell": [[8.748961, 0.0, 0.0], [0.0, 9.672341, 0.0], [-1.45816, 0.322411, 20.203903]], "positions": [[1.463703, 0.779581, 15.924921], [1.467308, 3.422739, 17.02572], [0.005566, 1.255926, 18.376208], [0.021824, 3.897065, 19.515642], [2.929424, 1.439392, 0.643553], [2.930377, 4.051287, 1.8052], [1.45724, 1.897054, 3.169321], [1.533146, 4.521335, 4.280161], [0.003262, 2.974737, 14.552455], [1.473381, 0.763668, 13.18657], [1.469921, 3.403949, 12.070786], [0.013239, 1.216843, 10.731665], [2.926154, 3.896663, 9.560714], [1.475521, 1.747557, 8.245958], [1.4716, 4.361506, 7.056489], [2.925968, 2.237127, 5.685219], [2.922253, 5.61831, 15.890763], [2.926524, 8.257955, 17.032187], [1.467246, 6.095308, 18.344982], [1.466747, 8.734781, 19.525663], [4.37897, 6.241748, 0.602857], [4.367749, 8.927528, 1.789209], [2.929998, 6.751672, 3.117759], [2.932136, 9.347516, 4.301711], [1.466628, 7.81006, 14.535376], [2.929085, 5.616239, 13.149285], [2.926593, 8.252148, 12.037525], [1.474304, 6.101207, 10.676309], [4.375097, 8.718406, 9.548886], [2.926747, 6.568495, 8.163785], [2.9268, 9.246063, 7.066402], [4.375134, 7.07505, 5.661682], [4.382828, 0.785312, 15.920516], [4.382578, 3.427882, 17.047201], [2.925535, 1.256487, 18.37356], [2.917965, 3.898975, 19.517651], [5.843336, 1.422105, 0.639257], [5.835239, 4.041607, 1.802542], [4.4022, 1.897064, 3.170617], [4.324291, 4.518433, 4.289764], [2.928464, 2.982271, 14.543581], [4.383346, 0.764369, 13.181759], [4.382071, 3.405649, 12.066569], [2.925814, 1.251821, 10.717692], [5.801674, 3.861353, 9.629195], [4.375908, 1.745454, 8.245285], [4.382535, 4.362487, 7.060994], [5.801537, 2.080074, 5.749012], [5.838226, 5.612742, 15.887254], [5.840387, 8.254647, 17.038812], [4.386639, 6.094342, 18.348495], [4.386017, 8.733194, 19.533172], [7.301078, 6.223433, 0.631478], [7.301438, 8.87982, 1.793147], [5.79013, 6.767731, 3.057556], [5.814339, 9.332153, 4.275702], [4.386236, 7.813424, 14.534759], [5.847704, 5.614098, 13.143375], [5.844353, 8.240694, 12.032843], [4.378924, 6.102331, 10.6757], [7.30194, 8.685258, 9.542594], [5.846529, 6.555743, 8.157949], [5.775448, 9.213804, 7.091861], [7.303303, 7.346894, 5.680446], [7.293563, 0.783484, 15.922766], [7.296111, 3.429406, 17.050602], [5.841114, 1.259418, 18.376692], [5.84062, 3.90064, 19.540923], [0.010866, 1.422032, 0.639041], [0.024601, 4.040905, 1.795293], [7.304482, 1.834814, 3.139755], [7.30729, 4.643572, 4.634861], [5.842179, 2.975073, 14.55234], [7.302841, 0.75657, 13.185694], [7.301707, 3.394218, 12.065875], [5.841568, 1.218053, 10.730893], [0.051339, 3.862751, 9.628865], [7.300849, 1.620587, 8.268054], [7.299487, 4.232721, 7.336611], [0.052324, 2.078107, 5.748362], [0.006854, 5.614566, 15.887047], [0.003705, 8.254914, 17.035701], [7.295425, 6.09297, 18.350143], [7.29743, 8.731417, 19.536552], [1.478463, 6.240072, 0.602342], [1.490167, 8.929557, 1.789594], [0.068843, 6.768665, 3.05474], [0.048141, 9.330864, 4.275238], [7.298015, 7.812014, 14.537887], [0.007529, 5.613534, 13.143071], [0.011209, 8.239514, 12.035146], [7.302097, 6.078095, 10.669597], [1.479854, 8.717092, 9.547521], [0.007659, 6.554577, 8.153934], [0.077512, 9.214203, 7.095077], [1.484774, 7.080637, 5.660507]]}}, {"cell": "Σ11(113) tilt boundary with one I", "site": "in place of one Au, 0.3 Å from site 3, with like sites only 2.92 Å apart, 12 neighbours at 2.86–3.29 Å and the next at 3.92", "energy_from_the_grain_eV": -0.435, "k_mesh": [4, 4, 2], "energy_eV": -1258057.74592437, "stress_GPa": [[0.354, 0.0038, 0.0199], [0.0038, -0.1205, -0.0827], [0.0199, -0.0827, -1.1538]], "total_site_moment_bohr_magnetons": 0.0, "start_made_by": "relaxation in the learned potential PET-OMat", "start_angstrom": {"symbols": ["Au", "Au", "Au", "Au", "Au", "Au", "Au", "Au", "Au", "Au", "Au", "Au", "Au", "Au", "Au", "Au", "Au", "Au", "Au", "Au", "Au", "Au", "Au", "Au", "Au", "Au", "Au", "Au", "Au", "Au", "Au", "I", "Au", "Au", "Au", "Au", "Au", "Au", "Au", "Au", "Au", "Au", "Au", "Au", "Au", "Au", "Au", "Au", "Au", "Au", "Au", "Au", "Au", "Au", "Au", "Au", "Au", "Au", "Au", "Au", "Au", "Au", "Au", "Au", "Au", "Au", "Au", "Au", "Au", "Au", "Au", "Au", "Au", "Au", "Au", "Au", "Au", "Au", "Au", "Au", "Au", "Au", "Au", "Au", "Au", "Au", "Au", "Au", "Au", "Au", "Au", "Au", "Au", "Au", "Au", "Au"], "cell": [[8.748961, 0.0, 0.0], [0.0, 9.672341, 0.0], [-1.45816, 0.322411, 20.203903]], "positions": [[1.458836, 0.797357, 15.904655], [1.462258, 3.420579, 17.045338], [0.006365, 1.245282, 18.368554], [0.008591, 3.868731, 19.540936], [2.923441, 1.35492, 0.632277], [2.916191, 3.974028, 1.807384], [1.461065, 1.852756, 3.151088], [1.479873, 4.474131, 4.309585], [0.007402, 3.020028, 14.54639], [1.472563, 0.831365, 13.165798], [1.471999, 3.467061, 12.054499], [0.013046, 1.326311, 10.693973], [2.91525, 3.91556, 9.573976], [1.454559, 1.816505, 8.209009], [1.471479, 4.446403, 7.064348], [2.898323, 2.163062, 5.686243], [2.91368, 5.630385, 15.911207], [2.92125, 8.26209, 17.048191], [1.466548, 6.071201, 18.360935], [1.469289, 8.706757, 19.544189], [4.384164, 6.180007, 0.604874], [4.387601, 8.798306, 1.833634], [2.881874, 6.632481, 3.030628], [2.891483, 9.276342, 4.299184], [1.466611, 7.858872, 14.551712], [2.936958, 5.658351, 13.181103], [2.931064, 8.298798, 12.05186], [1.455489, 6.143752, 10.74572], [4.385095, 8.742449, 9.544994], [2.884391, 6.595722, 8.316153], [2.878951, 9.249075, 7.08161], [4.388, 6.743941, 5.662706], [4.375639, 0.795996, 15.906637], [4.377857, 3.422463, 17.046781], [2.923963, 1.2326, 18.366103], [2.926006, 3.853806, 19.54317], [5.845724, 1.355588, 0.632246], [5.85703, 3.974275, 1.808502], [4.390016, 1.69911, 3.119256], [4.390001, 4.214397, 4.244882], [2.92537, 3.010869, 14.548875], [4.38993, 0.81868, 13.169562], [4.389317, 3.452943, 12.053417], [2.926609, 1.28895, 10.708711], [5.858272, 3.91669, 9.574178], [4.384111, 1.674265, 8.234596], [4.381187, 4.212087, 7.13946], [5.872695, 2.163912, 5.684634], [5.831288, 5.635598, 15.912594], [5.837231, 8.270399, 17.045881], [4.379249, 6.071005, 18.359933], [4.383947, 8.707001, 19.542974], [7.318826, 6.212561, 0.59225], [7.317913, 8.86106, 1.816607], [5.897069, 6.634078, 3.027921], [5.89599, 9.275718, 4.29927], [4.381751, 7.849704, 14.549579], [5.849206, 5.657963, 13.182231], [5.844528, 8.298986, 12.05144], [4.389491, 6.115356, 10.733921], [7.31532, 8.792452, 9.564635], [5.885689, 6.596409, 8.316448], [5.88003, 9.249891, 7.081857], [7.362672, 7.12024, 5.682947], [7.292611, 0.802382, 15.905272], [7.29476, 3.427039, 17.047563], [5.841099, 1.245404, 18.368525], [5.843568, 3.868713, 19.541828], [0.010277, 1.392533, 0.650212], [0.012539, 4.031293, 1.821822], [7.318219, 1.85346, 3.150645], [7.299819, 4.475607, 4.309459], [5.840345, 3.013159, 14.550024], [7.306724, 0.831522, 13.166016], [7.307125, 3.466851, 12.054668], [5.848491, 1.289863, 10.708437], [0.011898, 3.967263, 9.555634], [7.312501, 1.817698, 8.208476], [7.290057, 4.448223, 7.064097], [0.010258, 2.296987, 5.680399], [-0.001115, 5.636756, 15.916725], [0.004956, 8.271229, 17.048005], [7.296853, 6.08386, 18.35322], [7.300937, 8.731771, 19.539313], [1.449442, 6.212384, 0.593206], [1.457377, 8.859945, 1.817398], [0.014514, 6.66958, 3.141325], [0.019332, 9.333833, 4.308495], [7.298078, 7.860809, 14.55006], [0.019043, 5.669584, 13.191118], [0.013401, 8.318804, 12.057374], [7.322888, 6.143635, 10.746392], [1.454976, 8.792214, 9.564558], [0.010906, 6.630034, 8.215827], [0.005297, 9.307297, 7.073871], [1.411488, 7.118214, 5.681827]]}, "relaxed_by_dft_angstrom": {"symbols": ["Au", "Au", "Au", "Au", "Au", "Au", "Au", "Au", "Au", "Au", "Au", "Au", "Au", "Au", "Au", "Au", "Au", "Au", "Au", "Au", "Au", "Au", "Au", "Au", "Au", "Au", "Au", "Au", "Au", "Au", "Au", "I", "Au", "Au", "Au", "Au", "Au", "Au", "Au", "Au", "Au", "Au", "Au", "Au", "Au", "Au", "Au", "Au", "Au", "Au", "Au", "Au", "Au", "Au", "Au", "Au", "Au", "Au", "Au", "Au", "Au", "Au", "Au", "Au", "Au", "Au", "Au", "Au", "Au", "Au", "Au", "Au", "Au", "Au", "Au", "Au", "Au", "Au", "Au", "Au", "Au", "Au", "Au", "Au", "Au", "Au", "Au", "Au", "Au", "Au", "Au", "Au", "Au", "Au", "Au", "Au"], "cell": [[8.748961, 0.0, 0.0], [0.0, 9.672341, 0.0], [-1.45816, 0.322411, 20.203903]], "positions": [[1.466336, 0.801038, 15.909226], [1.466935, 3.427105, 17.045097], [0.006045, 1.241623, 18.365905], [0.008477, 3.870422, 19.538684], [2.923905, 1.362038, 0.626014], [2.91674, 3.986573, 1.809416], [1.459075, 1.847632, 3.142622], [1.47265, 4.458084, 4.308855], [0.009283, 3.021002, 14.547198], [1.470733, 0.830405, 13.169808], [1.470352, 3.46813, 12.056491], [0.012181, 1.316613, 10.703924], [2.915412, 3.924764, 9.576744], [1.455201, 1.807712, 8.216832], [1.469018, 4.42806, 7.065847], [2.89695, 2.164981, 5.690503], [2.920795, 5.637743, 15.908946], [2.923027, 8.265236, 17.051985], [1.466558, 6.076162, 18.357918], [1.471385, 8.71089, 19.549992], [4.38364, 6.189588, 0.607808], [4.386188, 8.811523, 1.846146], [2.876073, 6.643991, 3.031344], [2.891544, 9.293537, 4.300802], [1.470069, 7.862267, 14.547615], [2.932169, 5.667413, 13.177], [2.931929, 8.308813, 12.043821], [1.452087, 6.139644, 10.743169], [4.386225, 8.754777, 9.53073], [2.882676, 6.596332, 8.320451], [2.887521, 9.261653, 7.079958], [4.386585, 6.701997, 5.655454], [4.377809, 0.794904, 15.908107], [4.37828, 3.425886, 17.046575], [2.924718, 1.239867, 18.367194], [2.924453, 3.867377, 19.54308], [5.84438, 1.360579, 0.627857], [5.854794, 3.987076, 1.806581], [4.385799, 1.720461, 3.10716], [4.389126, 4.213433, 4.244983], [2.927797, 3.02227, 14.545917], [4.386654, 0.829348, 13.170126], [4.388194, 3.465303, 12.053429], [2.926186, 1.294648, 10.712838], [5.856132, 3.922995, 9.574103], [4.386576, 1.692423, 8.243193], [4.383962, 4.221387, 7.146163], [5.875658, 2.164388, 5.687652], [5.837728, 5.634094, 15.911292], [5.838861, 8.26692, 17.047123], [4.380279, 6.077132, 18.358589], [4.379784, 8.709234, 19.551748], [7.318633, 6.20562, 0.598552], [7.31678, 8.858513, 1.81835], [5.90057, 6.644278, 3.026688], [5.886705, 9.29421, 4.299906], [4.384806, 7.85712, 14.546314], [5.8449, 5.666375, 13.181214], [5.842044, 8.309693, 12.046885], [4.387646, 6.128103, 10.736427], [7.313337, 8.788021, 9.559151], [5.886133, 6.595705, 8.315803], [5.879836, 9.26053, 7.079076], [7.363329, 7.105505, 5.677231], [7.295908, 0.799645, 15.909205], [7.297618, 3.428011, 17.048819], [5.839467, 1.239635, 18.367657], [5.839289, 3.870304, 19.538023], [0.008824, 1.386612, 0.637998], [0.012094, 4.019562, 1.819868], [7.315342, 1.849009, 3.143475], [7.30411, 4.460587, 4.306854], [5.840368, 3.015481, 14.550796], [7.306793, 0.829843, 13.172239], [7.302714, 3.468331, 12.057097], [5.847151, 1.294832, 10.714797], [0.010912, 3.956457, 9.557344], [7.31507, 1.807347, 8.217584], [7.299066, 4.426287, 7.063602], [0.011857, 2.249906, 5.678815], [0.004511, 5.638265, 15.913333], [0.009768, 8.270801, 17.048163], [7.2987, 6.081948, 18.354457], [7.300086, 8.720977, 19.544206], [1.453785, 6.207031, 0.600736], [1.457763, 8.859566, 1.818649], [0.01484, 6.653844, 3.149337], [0.016075, 9.316243, 4.30365], [7.299761, 7.859642, 14.548093], [0.013073, 5.667225, 13.188327], [0.011085, 8.313236, 12.051785], [7.316296, 6.139634, 10.74132], [1.456084, 8.787404, 9.559257], [0.008966, 6.612146, 8.20912], [0.008103, 9.289296, 7.074146], [1.411152, 7.105355, 5.691684]]}}, {"cell": "Σ11(113) tilt boundary with one I", "site": "in place of one Au, 0.5 Å from site 2, with like sites only 2.92 Å apart, 12 neighbours at 2.87–3.35 Å and the next at 4.04", "energy_from_the_grain_eV": -0.213, "k_mesh": [4, 4, 2], "energy_eV": -1258057.5124165819, "stress_GPa": [[0.1037, 0.0036, 0.0287], [0.0036, -0.4654, -0.1401], [0.0287, -0.1401, -1.2711]], "total_site_moment_bohr_magnetons": 0.0, "start_made_by": "relaxation in the learned potential PET-OMat", "start_angstrom": {"symbols": ["Au", "I", "Au", "Au", "Au", "Au", "Au", "Au", "Au", "Au", "Au", "Au", "Au", "Au", "Au", "Au", "Au", "Au", "Au", "Au", "Au", "Au", "Au", "Au", "Au", "Au", "Au", "Au", "Au", "Au", "Au", "Au", "Au", "Au", "Au", "Au", "Au", "Au", "Au", "Au", "Au", "Au", "Au", "Au", "Au", "Au", "Au", "Au", "Au", "Au", "Au", "Au", "Au", "Au", "Au", "Au", "Au", "Au", "Au", "Au", "Au", "Au", "Au", "Au", "Au", "Au", "Au", "Au", "Au", "Au", "Au", "Au", "Au", "Au", "Au", "Au", "Au", "Au", "Au", "Au", "Au", "Au", "Au", "Au", "Au", "Au", "Au", "Au", "Au", "Au", "Au", "Au", "Au", "Au", "Au", "Au"], "cell": [[8.748961, 0.0, 0.0], [0.0, 9.672341, 0.0], [-1.45816, 0.322411, 20.203903]], "positions": [[1.4517, 0.642598, 15.822694], [1.467751, 3.53297, 16.686071], [-0.015576, 1.279106, 18.409587], [0.005454, 3.932936, 19.606797], [2.929367, 1.452635, 0.667158], [2.934037, 4.057834, 1.860435], [1.478411, 1.843124, 3.178113], [1.486105, 4.46108, 4.319765], [-0.081325, 2.827702, 14.328718], [1.474625, 0.699504, 13.056132], [1.468042, 3.380256, 11.939916], [0.004186, 1.226607, 10.628107], [2.925961, 3.893781, 9.495814], [1.465433, 1.748219, 8.163582], [1.459076, 4.406048, 7.049421], [2.92703, 2.228766, 5.679794], [3.014731, 5.841927, 15.928857], [2.94195, 8.354685, 17.154533], [1.467419, 6.202356, 18.456232], [1.469151, 8.814818, 19.638351], [4.391628, 6.26552, 0.7084], [4.391595, 8.892766, 1.879124], [2.934827, 6.689682, 3.196109], [2.938327, 9.306483, 4.337673], [1.465992, 7.773957, 14.479799], [2.924263, 5.537387, 13.188829], [2.937122, 8.179411, 12.005057], [1.46938, 6.054108, 10.693329], [4.382439, 8.700835, 9.528468], [2.923948, 6.57633, 8.194508], [2.916358, 9.227097, 7.074257], [4.383361, 7.06529, 5.692855], [4.372434, 0.81772, 15.895533], [4.428721, 3.456431, 17.094345], [2.94634, 1.2807, 18.410725], [2.937625, 3.934124, 19.606698], [5.850303, 1.419552, 0.684695], [5.856502, 4.038769, 1.892563], [4.391112, 1.844226, 3.179691], [4.393162, 4.461217, 4.322543], [3.006966, 2.826368, 14.321534], [4.420079, 0.710163, 13.106193], [4.412739, 3.385902, 11.951604], [2.936226, 1.227953, 10.626349], [5.838565, 3.894785, 9.505394], [4.381559, 1.747306, 8.160544], [4.379818, 4.406225, 7.053494], [5.844745, 2.225091, 5.684348], [5.835578, 5.668711, 15.937266], [5.834291, 8.298951, 17.079111], [4.387378, 6.116142, 18.433487], [4.408299, 8.736817, 19.632059], [7.303885, 6.232116, 0.718086], [7.30649, 8.879593, 1.885064], [5.849337, 6.680268, 3.202295], [5.853346, 9.301178, 4.336468], [4.39507, 7.867292, 14.525765], [5.843006, 5.575017, 13.186187], [5.845912, 8.194199, 12.009204], [4.387136, 6.062517, 10.694896], [7.299757, 8.700273, 9.529864], [5.839358, 6.583281, 8.189351], [5.834922, 9.228743, 7.071915], [7.303686, 7.066429, 5.693203], [7.282073, 0.815, 15.894982], [7.250962, 3.454379, 17.092419], [5.840052, 1.252605, 18.397497], [5.846183, 3.907802, 19.617715], [0.00808, 1.418659, 0.683688], [0.010126, 4.038175, 1.891225], [7.309368, 1.840177, 3.187444], [7.315599, 4.46297, 4.346649], [5.836679, 2.999827, 14.559646], [7.281682, 0.708591, 13.105919], [7.274306, 3.384816, 11.954596], [5.843941, 1.223551, 10.629743], [0.007722, 3.893211, 9.500835], [7.298616, 1.743299, 8.165223], [7.290149, 4.404009, 7.070085], [0.011422, 2.225742, 5.683052], [-0.092233, 5.839296, 15.929582], [-0.021855, 8.352068, 17.155158], [7.297233, 6.115227, 18.433187], [7.278577, 8.736197, 19.632934], [1.467309, 6.264659, 0.707866], [1.472704, 8.891754, 1.879307], [0.020864, 6.681221, 3.201375], [0.02382, 9.301296, 4.337995], [7.285592, 7.864181, 14.526454], [0.014907, 5.536744, 13.18952], [0.00568, 8.177277, 12.004487], [7.29856, 6.060617, 10.695689], [1.467565, 8.700913, 9.536264], [0.007687, 6.578398, 8.196348], [0.005001, 9.226192, 7.074459], [1.470814, 7.062862, 5.695729]]}, "relaxed_by_dft_angstrom": {"symbols": ["Au", "I", "Au", "Au", "Au", "Au", "Au", "Au", "Au", "Au", "Au", "Au", "Au", "Au", "Au", "Au", "Au", "Au", "Au", "Au", "Au", "Au", "Au", "Au", "Au", "Au", "Au", "Au", "Au", "Au", "Au", "Au", "Au", "Au", "Au", "Au", "Au", "Au", "Au", "Au", "Au", "Au", "Au", "Au", "Au", "Au", "Au", "Au", "Au", "Au", "Au", "Au", "Au", "Au", "Au", "Au", "Au", "Au", "Au", "Au", "Au", "Au", "Au", "Au", "Au", "Au", "Au", "Au", "Au", "Au", "Au", "Au", "Au", "Au", "Au", "Au", "Au", "Au", "Au", "Au", "Au", "Au", "Au", "Au", "Au", "Au", "Au", "Au", "Au", "Au", "Au", "Au", "Au", "Au", "Au", "Au"], "cell": [[8.748961, 0.0, 0.0], [0.0, 9.672341, 0.0], [-1.45816, 0.322411, 20.203903]], "positions": [[1.461587, 0.650131, 15.842795], [1.465867, 3.5406, 16.611419], [-0.008233, 1.264224, 18.416686], [0.011849, 3.911033, 19.609403], [2.9297, 1.426617, 0.668751], [2.931909, 4.042026, 1.857523], [1.477463, 1.838515, 3.176469], [1.478415, 4.461256, 4.310502], [-0.09994, 2.860614, 14.308098], [1.4688, 0.731322, 13.083392], [1.466294, 3.412113, 11.941308], [0.007616, 1.239753, 10.643749], [2.925371, 3.889829, 9.487882], [1.465551, 1.734646, 8.169795], [1.465854, 4.38643, 7.043098], [2.927063, 2.221051, 5.68162], [3.03441, 5.862717, 15.933857], [2.948716, 8.352036, 17.15754], [1.468554, 6.182568, 18.463196], [1.470822, 8.789965, 19.641525], [4.392837, 6.250438, 0.706937], [4.390786, 8.882033, 1.885083], [2.930765, 6.686246, 3.193711], [2.931469, 9.302561, 4.345012], [1.46579, 7.80092, 14.487654], [2.926529, 5.564088, 13.191599], [2.930037, 8.201862, 12.010777], [1.466629, 6.061162, 10.694006], [4.379345, 8.705252, 9.532419], [2.923906, 6.560776, 8.195888], [2.919664, 9.211445, 7.082788], [4.381584, 7.055073, 5.695881], [4.380048, 0.830969, 15.897684], [4.43267, 3.44877, 17.115533], [2.945564, 1.264485, 18.417547], [2.926484, 3.910323, 19.606016], [5.849348, 1.403083, 0.679254], [5.85077, 4.031664, 1.883202], [4.385944, 1.836882, 3.180669], [4.385936, 4.460728, 4.31349], [3.036302, 2.867588, 14.306535], [4.415546, 0.732437, 13.108594], [4.413093, 3.41499, 11.942895], [2.927704, 1.24169, 10.64135], [5.840597, 3.890658, 9.491713], [4.382794, 1.732453, 8.161665], [4.387094, 4.387639, 7.04581], [5.84668, 2.218882, 5.679739], [5.8418, 5.658499, 15.934492], [5.839118, 8.28985, 17.071005], [4.385286, 6.099908, 18.434386], [4.408675, 8.721426, 19.629593], [7.301654, 6.226802, 0.715439], [7.30621, 8.877124, 1.888851], [5.845924, 6.683806, 3.203802], [5.85017, 9.30643, 4.344708], [4.400969, 7.893173, 14.522117], [5.841828, 5.601075, 13.180285], [5.839854, 8.211474, 11.997481], [4.384084, 6.066963, 10.684965], [7.301335, 8.704001, 9.532732], [5.842304, 6.566376, 8.184691], [5.839647, 9.209709, 7.080787], [7.305605, 7.059108, 5.692871], [7.293031, 0.830719, 15.897809], [7.25505, 3.450659, 17.122586], [5.842418, 1.232086, 18.394549], [5.842936, 3.897224, 19.620893], [0.00892, 1.404035, 0.678323], [0.007745, 4.032587, 1.882579], [7.305112, 1.840215, 3.176978], [7.308711, 4.4668, 4.334197], [5.842254, 3.032818, 14.572173], [7.267536, 0.729468, 13.107444], [7.271921, 3.41337, 11.943211], [5.840187, 1.238097, 10.6342], [0.01048, 3.891101, 9.489871], [7.303168, 1.727306, 8.167035], [7.294837, 4.383383, 7.058606], [0.011645, 2.220642, 5.680088], [-0.100503, 5.86607, 15.937105], [-0.019599, 8.352893, 17.162193], [7.298115, 6.099929, 18.43768], [7.277718, 8.72114, 19.630939], [1.466467, 6.249448, 0.707416], [1.471664, 8.882631, 1.882785], [0.017372, 6.686121, 3.200386], [0.019964, 9.308269, 4.345181], [7.28081, 7.892694, 14.521835], [0.008003, 5.562833, 13.195502], [0.003731, 8.200632, 12.010725], [7.297634, 6.066359, 10.688461], [1.467411, 8.701471, 9.544725], [0.008455, 6.560533, 8.195904], [0.012941, 9.207451, 7.084452], [1.472119, 7.048341, 5.699936]]}}, {"cell": "clean Σ5(100) twist boundary", "k_mesh": [4, 4, 2], "energy_eV": -1316346.947718376, "stress_GPa": [[1.8846, -0.038, -0.0541], [-0.038, 1.7833, 0.018], [-0.0541, 0.018, 0.1908]], "total_site_moment_bohr_magnetons": 0.0, "start_made_by": "relaxation in the learned potential PET-OMat", "start_angstrom": {"symbols": ["Au", "Au", "Au", "Au", "Au", "Au", "Au", "Au", "Au", "Au", "Au", "Au", "Au", "Au", "Au", "Au", "Au", "Au", "Au", "Au", "Au", "Au", "Au", "Au", "Au", "Au", "Au", "Au", "Au", "Au", "Au", "Au", "Au", "Au", "Au", "Au", "Au", "Au", "Au", "Au", "Au", "Au", "Au", "Au", "Au", "Au", "Au", "Au", "Au", "Au", "Au", "Au", "Au", "Au", "Au", "Au", "Au", "Au", "Au", "Au", "Au", "Au", "Au", "Au", "Au", "Au", "Au", "Au", "Au", "Au", "Au", "Au", "Au", "Au", "Au", "Au", "Au", "Au", "Au", "Au", "Au", "Au", "Au", "Au", "Au", "Au", "Au", "Au", "Au", "Au", "Au", "Au", "Au", "Au", "Au", "Au", "Au", "Au", "Au", "Au"], "cell": [[8.748961, -2.91632, 0.0], [2.91632, 8.748961, 0.0], [1.749792, -0.583264, 21.268301]], "positions": [[10.52832, 2.248546, 17.20622], [4.685574, 2.324675, 16.860195], [4.673985, 5.31329, 17.206249], [7.675675, 2.337467, 17.205697], [10.43812, -0.601266, 17.205359], [11.928068, 3.802462, 19.191777], [6.127068, 3.735578, 19.197805], [9.05504, 0.870618, 19.289798], [3.24663, 0.924336, 19.188972], [3.276237, 3.7679, 19.193999], [0.018773, 0.001207, 0.010574], [10.527249, -0.582976, 21.277035], [10.520151, 2.338549, 21.267928], [2.93247, 2.913242, 0.02152], [2.925372, 5.834768, 0.012413], [1.524553, 1.449329, 2.097671], [10.176384, 1.483891, 2.09545], [10.205991, 4.327455, 2.100476], [4.397581, 4.381173, 1.99965], [7.325553, 1.516214, 2.091643], [2.9243, 3.003246, 4.083229], [3.014501, 5.853057, 4.08409], [5.776946, 2.914324, 4.083752], [8.778636, -0.061499, 4.0832], [8.767047, 2.927117, 4.429254], [2.695462, 1.97962, 14.71824], [10.855504, 3.252784, 14.71735], [4.333188, 4.31359, 14.71738], [6.668658, 2.67314, 14.717902], [9.053063, 0.868845, 15.063404], [4.685056, 2.32728, 12.633801], [4.145741, 6.396571, 12.731822], [9.364015, -1.114792, 12.734627], [8.74641, 2.862464, 12.725794], [11.046468, 1.177823, 12.729601], [9.642631, -3.206745, 10.644724], [9.058894, 0.871101, 10.633778], [2.635133, 2.047729, 10.646564], [10.817488, 3.204062, 10.642885], [4.393726, 4.380691, 10.655671], [8.767564, 2.924512, 8.655648], [2.406153, 4.073968, 8.559848], [4.706211, 2.389328, 8.563655], [4.088606, 6.366584, 8.554822], [9.30688, -1.14478, 8.557627], [10.757159, 3.272172, 6.571209], [4.399557, 4.382946, 6.226045], [6.783963, 2.578652, 6.571547], [9.119432, 0.938202, 6.572069], [2.597117, 1.999008, 6.572098], [4.695679, -0.667775, 17.20622], [10.518215, 5.240995, 16.860195], [7.590305, -0.519351, 17.206249], [1.843034, -0.578853, 17.205697], [7.521799, 5.231375, 17.205359], [6.095427, 0.886142, 19.191777], [9.043388, -2.097063, 19.197805], [6.138719, 6.703259, 19.289798], [9.079271, 3.840657, 19.188972], [9.108878, 6.684221, 19.193999], [5.851414, 2.917528, 0.010574], [7.610928, 5.249665, 21.277035], [4.68751, -0.577771, 21.267928], [8.765111, 5.829563, 0.02152], [5.841692, 0.002127, 0.012413], [7.357194, 4.36565, 2.097671], [4.343743, -1.432429, 2.09545], [4.37335, 1.411135, 2.100476], [7.313901, -1.451468, 1.99965], [4.409232, 7.348855, 2.091643], [8.756941, 5.919566, 4.083229], [5.930821, 0.020416, 4.08409], [11.609587, 5.830644, 4.083752], [5.862316, 5.771142, 4.0832], [2.934406, 0.010796, 4.429254], [8.528103, 4.89594, 14.71824], [5.022863, 0.336463, 14.71735], [7.249509, -1.519051, 14.71738], [9.584978, -3.159501, 14.717902], [6.136743, 6.701486, 15.063404], [10.517697, 5.2436, 12.633801], [7.062061, 0.56393, 12.731822], [6.447695, 4.717849, 12.734627], [2.913769, -0.053857, 12.725794], [5.213827, -1.738497, 12.729601], [6.72631, 2.625896, 10.644724], [6.142574, 6.703742, 10.633778], [8.467774, 4.96405, 10.646564], [4.984847, 0.287742, 10.642885], [7.310047, -1.45195, 10.655671], [2.934923, 0.008191, 8.655648], [5.322473, -1.758673, 8.559848], [10.538852, 5.305648, 8.563655], [7.004926, 0.533943, 8.554822], [6.39056, 4.687861, 8.557627], [4.924518, 0.355851, 6.571209], [7.315878, -1.449695, 6.226045], [3.867642, 8.411293, 6.571547], [6.203112, 6.770843, 6.572069], [8.429758, 4.915328, 6.572098]]}, "relaxed_by_dft_angstrom": {"symbols": ["Au", "Au", "Au", "Au", "Au", "Au", "Au", "Au", "Au", "Au", "Au", "Au", "Au", "Au", "Au", "Au", "Au", "Au", "Au", "Au", "Au", "Au", "Au", "Au", "Au", "Au", "Au", "Au", "Au", "Au", "Au", "Au", "Au", "Au", "Au", "Au", "Au", "Au", "Au", "Au", "Au", "Au", "Au", "Au", "Au", "Au", "Au", "Au", "Au", "Au", "Au", "Au", "Au", "Au", "Au", "Au", "Au", "Au", "Au", "Au", "Au", "Au", "Au", "Au", "Au", "Au", "Au", "Au", "Au", "Au", "Au", "Au", "Au", "Au", "Au", "Au", "Au", "Au", "Au", "Au", "Au", "Au", "Au", "Au", "Au", "Au", "Au", "Au", "Au", "Au", "Au", "Au", "Au", "Au", "Au", "Au", "Au", "Au", "Au", "Au"], "cell": [[8.748961, -2.91632, 0.0], [2.91632, 8.748961, 0.0], [1.749792, -0.583264, 21.268301]], "positions": [[10.526207, 2.264002, 17.208182], [4.684093, 2.327112, 16.847706], [4.674184, 5.304876, 17.207951], [7.659124, 2.337966, 17.210229], [10.451172, -0.59909, 17.207412], [11.932421, 3.810074, 19.191038], [6.125629, 3.748337, 19.205041], [9.05925, 0.8701, 19.289341], [3.245659, 0.915497, 19.188831], [3.271506, 3.769402, 19.191925], [0.018774, 0.001207, 0.010574], [10.532606, -0.584734, 21.27878], [10.524332, 2.340078, 21.271041], [2.928289, 2.911713, 0.018408], [2.920015, 5.836526, 0.010669], [1.5202, 1.441717, 2.098411], [10.181115, 1.48239, 2.097524], [10.206961, 4.336295, 2.100617], [4.393371, 4.381691, 2.000107], [7.326992, 1.503454, 2.084407], [2.926414, 2.98779, 4.081267], [3.001449, 5.850881, 4.082037], [5.793497, 2.913825, 4.07922], [8.778437, -0.053084, 4.081498], [8.768527, 2.92468, 4.441743], [2.686326, 1.989192, 14.716188], [10.850295, 3.246172, 14.715649], [4.344153, 4.324686, 14.715418], [6.682198, 2.663608, 14.71337], [9.05571, 0.869907, 15.075893], [4.681378, 2.329391, 12.634258], [4.146825, 6.405272, 12.732562], [9.359488, -1.122446, 12.734768], [8.755216, 2.871808, 12.718558], [11.051153, 1.176186, 12.731675], [9.642631, -3.206745, 10.644724], [9.061322, 0.867369, 10.63689], [2.629792, 2.049537, 10.64482], [10.822828, 3.202255, 10.644629], [4.391299, 4.384423, 10.652558], [8.771243, 2.922401, 8.655191], [2.401467, 4.075605, 8.557774], [4.697404, 2.379983, 8.570891], [4.093133, 6.374237, 8.554681], [9.305796, -1.153481, 8.556887], [10.766295, 3.262599, 6.573261], [4.396911, 4.381885, 6.213555], [6.770423, 2.588183, 6.576078], [9.108468, 0.927105, 6.574031], [2.602325, 2.005619, 6.5738], [4.693566, -0.652319, 17.208182], [10.516734, 5.243432, 16.847706], [7.590505, -0.527765, 17.207951], [1.826484, -0.578354, 17.210229], [7.534852, 5.233551, 17.207412], [6.09978, 0.893754, 19.191038], [9.041949, -2.084303, 19.205041], [6.142929, 6.702741, 19.289341], [9.0783, 3.831817, 19.188831], [9.104147, 6.685722, 19.191925], [5.851414, 2.917528, 0.010574], [7.616285, 5.247906, 21.27878], [4.691691, -0.576242, 21.271041], [8.760929, 5.828033, 0.018408], [5.836336, 0.003885, 0.010669], [7.352841, 4.358038, 2.098411], [4.348474, -1.433931, 2.097524], [4.374321, 1.419974, 2.100617], [7.309692, -1.450949, 2.000107], [4.410671, 7.336095, 2.084407], [8.759055, 5.90411, 4.081267], [5.917769, 0.018241, 4.082037], [11.626137, 5.830146, 4.07922], [5.862116, 5.779556, 4.081498], [2.935887, 0.008359, 4.441743], [8.518966, 4.905513, 14.716188], [5.017655, 0.329852, 14.715649], [7.260473, -1.507954, 14.715418], [9.598518, -3.169032, 14.71337], [6.139389, 6.702547, 15.075893], [10.514018, 5.245711, 12.634258], [7.063145, 0.572632, 12.732562], [6.443167, 4.710195, 12.734768], [2.922576, -0.044512, 12.718558], [5.218513, -1.740134, 12.731675], [6.72631, 2.625896, 10.644724], [6.145001, 6.700009, 10.63689], [8.462433, 4.965857, 10.64482], [4.990188, 0.285934, 10.644629], [7.307619, -1.448218, 10.652558], [2.938603, 0.00608, 8.655191], [5.317788, -1.757035, 8.557774], [10.530045, 5.296304, 8.570891], [7.009453, 0.541597, 8.554681], [6.389475, 4.67916, 8.556887], [4.933654, 0.346279, 6.573261], [7.313232, -1.450756, 6.213555], [3.854103, 8.420824, 6.576078], [6.192147, 6.759746, 6.574031], [8.434966, 4.92194, 6.5738]]}}, {"cell": "Σ5(100) twist boundary with one I", "site": "in place of one Au, 0.3 Å from site 2, 12 neighbours at 2.93–3.43 Å and the next at 3.83", "energy_from_the_grain_eV": -0.981, "k_mesh": [4, 4, 2], "energy_eV": -1310710.149240594, "stress_GPa": [[0.566, -0.0121, -0.0598], [-0.0121, 0.5106, 0.0269], [-0.0598, 0.0269, -0.8687]], "total_site_moment_bohr_magnetons": 0.0, "start_made_by": "relaxation in the learned potential PET-OMat", "start_angstrom": {"symbols": ["Au", "Au", "Au", "Au", "Au", "Au", "Au", "Au", "Au", "Au", "Au", "Au", "Au", "Au", "Au", "Au", "Au", "Au", "Au", "Au", "Au", "Au", "Au", "Au", "I", "Au", "Au", "Au", "Au", "Au", "Au", "Au", "Au", "Au", "Au", "Au", "Au", "Au", "Au", "Au", "Au", "Au", "Au", "Au", "Au", "Au", "Au", "Au", "Au", "Au", "Au", "Au", "Au", "Au", "Au", "Au", "Au", "Au", "Au", "Au", "Au", "Au", "Au", "Au", "Au", "Au", "Au", "Au", "Au", "Au", "Au", "Au", "Au", "Au", "Au", "Au", "Au", "Au", "Au", "Au", "Au", "Au", "Au", "Au", "Au", "Au", "Au", "Au", "Au", "Au", "Au", "Au", "Au", "Au", "Au", "Au", "Au", "Au", "Au", "Au"], "cell": [[8.748961, -2.91632, 0.0], [2.91632, 8.748961, 0.0], [1.749792, -0.583264, 21.268301]], "positions": [[10.527206, 2.264901, 17.208039], [4.683431, 2.336609, 16.846493], [4.664881, 5.310604, 17.20278], [7.666445, 2.337887, 17.209463], [10.442754, -0.59686, 17.197494], [11.933315, 3.80827, 19.18483], [6.116909, 3.742414, 19.178547], [9.059059, 0.872699, 19.277566], [3.251645, 0.922576, 19.154751], [3.262737, 3.770789, 19.183781], [0.0337, 0.019934, -0.040452], [10.525746, -0.598017, 21.245614], [10.523111, 2.339237, 21.262104], [2.938028, 2.895299, -0.025913], [2.932807, 5.833877, -0.021278], [1.520433, 1.427028, 2.066778], [10.194016, 1.455895, 2.025208], [10.235346, 4.352951, 2.026479], [4.389222, 4.380342, 1.972745], [7.295356, 1.481602, 2.012445], [2.836734, 2.99087, 4.079049], [3.099469, 5.838773, 4.058274], [5.680517, 2.924906, 4.05657], [8.763715, -0.159084, 4.058605], [8.749901, 2.928201, 4.72441], [2.69982, 2.00412, 14.722679], [10.861206, 3.261409, 14.732094], [4.350878, 4.334682, 14.715242], [6.693139, 2.685847, 14.725673], [9.062929, 0.885475, 15.074955], [4.702084, 2.338529, 12.654547], [4.14854, 6.420458, 12.754358], [9.371282, -1.102522, 12.751976], [8.762262, 2.889381, 12.722307], [11.049397, 1.199337, 12.752092], [9.642968, -3.193006, 10.697982], [9.06793, 0.893619, 10.64308], [2.641478, 2.064655, 10.700294], [10.809925, 3.210326, 10.649618], [4.389943, 4.393132, 10.696567], [8.768776, 2.923437, 8.581863], [2.413737, 4.098732, 8.585116], [4.662067, 2.341026, 8.672022], [4.124769, 6.415879, 8.647054], [9.351253, -1.180264, 8.654149], [10.940573, 3.301177, 6.649995], [4.385833, 4.389254, 6.21044], [6.569404, 2.558504, 6.659848], [9.139477, 0.74262, 6.651548], [2.713123, 2.003357, 6.594792], [4.692808, -0.660152, 17.19196], [10.514541, 5.253146, 16.849606], [7.588352, -0.518536, 17.190239], [1.828175, -0.578658, 17.19733], [7.520926, 5.224509, 17.194831], [6.100171, 0.884642, 19.164498], [9.036882, -2.0862, 19.172846], [6.140934, 6.710177, 19.260952], [9.081036, 3.830556, 19.177254], [9.099727, 6.675529, 19.156659], [5.837775, 2.918109, -0.020745], [7.601093, 5.25592, 21.228073], [4.692586, -0.580482, 21.245713], [8.763471, 5.838822, -0.012143], [5.820668, -0.013005, -0.040501], [7.33448, 4.38095, 2.02482], [4.345789, -1.42575, 2.066025], [4.359064, 1.414255, 2.069168], [7.308424, -1.452833, 1.973027], [4.42324, 7.336625, 2.051759], [8.770935, 6.005393, 4.059493], [5.917643, 0.099961, 4.079207], [11.622941, 5.745289, 4.075566], [5.942405, 5.773557, 4.075923], [2.933035, 0.005664, 4.428978], [8.529874, 4.914002, 14.722401], [5.038692, 0.349957, 14.724953], [7.262849, -1.498229, 14.708021], [9.593747, -3.145872, 14.71925], [6.14119, 6.710758, 15.073815], [10.511407, 5.244812, 12.650248], [7.084364, 0.5948, 12.751682], [6.452528, 4.71543, 12.748473], [2.9344, -0.037911, 12.755262], [5.221479, -1.73707, 12.751263], [6.74592, 2.634999, 10.650738], [6.144345, 6.698217, 10.685287], [8.468696, 4.955936, 10.649509], [5.006281, 0.286673, 10.69924], [7.314714, -1.438697, 10.698747], [2.941644, 0.006708, 8.691457], [5.282597, -1.720844, 8.655566], [10.517362, 5.312977, 8.607678], [7.030807, 0.533486, 8.586302], [6.378618, 4.663138, 8.589327], [4.930586, 0.230195, 6.593935], [7.313814, -1.448071, 6.210004], [3.854648, 8.531059, 6.59702], [6.081351, 6.755571, 6.593538], [8.412034, 5.1114, 6.65943]]}, "relaxed_by_dft_angstrom": {"symbols": ["Au", "Au", "Au", "Au", "Au", "Au", "Au", "Au", "Au", "Au", "Au", "Au", "Au", "Au", "Au", "Au", "Au", "Au", "Au", "Au", "Au", "Au", "Au", "Au", "I", "Au", "Au", "Au", "Au", "Au", "Au", "Au", "Au", "Au", "Au", "Au", "Au", "Au", "Au", "Au", "Au", "Au", "Au", "Au", "Au", "Au", "Au", "Au", "Au", "Au", "Au", "Au", "Au", "Au", "Au", "Au", "Au", "Au", "Au", "Au", "Au", "Au", "Au", "Au", "Au", "Au", "Au", "Au", "Au", "Au", "Au", "Au", "Au", "Au", "Au", "Au", "Au", "Au", "Au", "Au", "Au", "Au", "Au", "Au", "Au", "Au", "Au", "Au", "Au", "Au", "Au", "Au", "Au", "Au", "Au", "Au", "Au", "Au", "Au", "Au"], "cell": [[8.748961, -2.91632, 0.0], [2.91632, 8.748961, 0.0], [1.749792, -0.583264, 21.268301]], "positions": [[10.524207, 2.264207, 17.208833], [4.687101, 2.337557, 16.843188], [4.660867, 5.31217, 17.199935], [7.667236, 2.336573, 17.211052], [10.444086, -0.596105, 17.196181], [11.930724, 3.808625, 19.181016], [6.113632, 3.741928, 19.172776], [9.058846, 0.869818, 19.276395], [3.251918, 0.926506, 19.157237], [3.263135, 3.77084, 19.1806], [0.03161, 0.019115, -0.040347], [10.526183, -0.595239, 21.244397], [10.521706, 2.339105, 21.257856], [2.939217, 2.895465, -0.025606], [2.927189, 5.830184, -0.021426], [1.523572, 1.428723, 2.061735], [10.192169, 1.458618, 2.027042], [10.227892, 4.348418, 2.027476], [4.389875, 4.379641, 1.964614], [7.30139, 1.486314, 2.009041], [2.846247, 2.977226, 4.07342], [3.096097, 5.834076, 4.047999], [5.682456, 2.928853, 4.046392], [8.755858, -0.157085, 4.044761], [8.750167, 2.926878, 4.762795], [2.70395, 2.007462, 14.720303], [10.866744, 3.264851, 14.736008], [4.352048, 4.336686, 14.710683], [6.69314, 2.684761, 14.725932], [9.064437, 0.885282, 15.076753], [4.70384, 2.339621, 12.652704], [4.143609, 6.418849, 12.749124], [9.368873, -1.098128, 12.754429], [8.762629, 2.88219, 12.738528], [11.048494, 1.197808, 12.751656], [9.640973, -3.191719, 10.700886], [9.062405, 0.892662, 10.64789], [2.639942, 2.063001, 10.704079], [10.807024, 3.207356, 10.654282], [4.39082, 4.394008, 10.696027], [8.768318, 2.923345, 8.597652], [2.409495, 4.09108, 8.591052], [4.660421, 2.348084, 8.676653], [4.130372, 6.414014, 8.649837], [9.34386, -1.185913, 8.657896], [10.958854, 3.286113, 6.659073], [4.388397, 4.391415, 6.196794], [6.550959, 2.575611, 6.666436], [9.137594, 0.721712, 6.656502], [2.699565, 1.996888, 6.595925], [4.691766, -0.655284, 17.195319], [10.516999, 5.255969, 16.853971], [7.589598, -0.518981, 17.190688], [1.830337, -0.574648, 17.196824], [7.518441, 5.228004, 17.196735], [6.103406, 0.885418, 19.165887], [9.037992, -2.08699, 19.170971], [6.132697, 6.708582, 19.2594], [9.079872, 3.831236, 19.174325], [9.098575, 6.673122, 19.155708], [5.84144, 2.922653, -0.025039], [7.597331, 5.257299, 21.225666], [4.687151, -0.582318, 21.237157], [8.764401, 5.834915, -0.01427], [5.818107, -0.014816, -0.041553], [7.334128, 4.379036, 2.024471], [4.340314, -1.428284, 2.057672], [4.36217, 1.413104, 2.057867], [7.307939, -1.453951, 1.962458], [4.416626, 7.338291, 2.045971], [8.774944, 6.003488, 4.048263], [5.903939, 0.089166, 4.065958], [11.634862, 5.753905, 4.071213], [5.931659, 5.786137, 4.071842], [2.936419, 0.004605, 4.43814], [8.533206, 4.910896, 14.728312], [5.039645, 0.347253, 14.724172], [7.263715, -1.501399, 14.707404], [9.596749, -3.143566, 14.717705], [6.141751, 6.712854, 15.07392], [10.511371, 5.241104, 12.652683], [7.079661, 0.591913, 12.751474], [6.454169, 4.717126, 12.75307], [2.933403, -0.040201, 12.758938], [5.220986, -1.741975, 12.752198], [6.746644, 2.635929, 10.656623], [6.143068, 6.700964, 10.687365], [8.467744, 4.95363, 10.659575], [5.00434, 0.285856, 10.702339], [7.312276, -1.441823, 10.700193], [2.941013, 0.008705, 8.696178], [5.288518, -1.71348, 8.659918], [10.522339, 5.307376, 8.610511], [7.02458, 0.539546, 8.586108], [6.385112, 4.674899, 8.593916], [4.931714, 0.255127, 6.592121], [7.316392, -1.447472, 6.196866], [3.863683, 8.5084, 6.596609], [6.110302, 6.764157, 6.592918], [8.426688, 5.126854, 6.667132]]}}, {"cell": "Σ5(100) twist boundary with one I", "site": "in place of one Au, 0.5 Å from site 1, with like sites only 2.70 Å apart, 12 neighbours at 2.71–3.56 Å and the next at 4.03", "energy_from_the_grain_eV": -0.921, "k_mesh": [4, 4, 2], "energy_eV": -1310710.0903065093, "stress_GPa": [[0.4365, 0.0243, -0.2983], [0.0243, 0.5926, 0.1782], [-0.2983, 0.1782, -0.8614]], "total_site_moment_bohr_magnetons": 0.0, "start_made_by": "relaxation in the learned potential PET-OMat", "start_angstrom": {"symbols": ["Au", "Au", "Au", "Au", "Au", "Au", "Au", "Au", "Au", "Au", "Au", "Au", "Au", "Au", "Au", "Au", "Au", "Au", "Au", "Au", "Au", "Au", "Au", "Au", "Au", "Au", "Au", "Au", "Au", "Au", "Au", "Au", "Au", "Au", "Au", "Au", "Au", "Au", "Au", "Au", "Au", "Au", "Au", "Au", "Au", "Au", "Au", "I", "Au", "Au", "Au", "Au", "Au", "Au", "Au", "Au", "Au", "Au", "Au", "Au", "Au", "Au", "Au", "Au", "Au", "Au", "Au", "Au", "Au", "Au", "Au", "Au", "Au", "Au", "Au", "Au", "Au", "Au", "Au", "Au", "Au", "Au", "Au", "Au", "Au", "Au", "Au", "Au", "Au", "Au", "Au", "Au", "Au", "Au", "Au", "Au", "Au", "Au", "Au", "Au"], "cell": [[8.748961, -2.91632, 0.0], [2.91632, 8.748961, 0.0], [1.749792, -0.583264, 21.268301]], "positions": [[10.418578, 2.331916, 17.232853], [4.66964, 2.348601, 16.874828], [4.573484, 5.383453, 17.173169], [7.590019, 2.407884, 17.238868], [10.398692, -0.52469, 17.192269], [11.847896, 3.897359, 19.178422], [6.017153, 3.843036, 19.19274], [8.970074, 0.947205, 19.291543], [3.152373, 1.014246, 19.18797], [3.172516, 3.868616, 19.187403], [-0.079078, 0.14566, -0.016107], [10.405328, -0.460137, 21.28161], [10.39985, 2.455714, 21.291414], [2.777873, 3.040592, -0.005936], [2.787098, 5.983203, -0.030005], [1.341769, 1.637597, 2.117363], [10.026777, 1.633122, 2.106186], [10.14234, 4.543248, 2.060641], [4.187469, 4.580266, 1.928158], [7.127567, 1.645349, 2.06386], [2.536726, 3.190693, 4.237912], [2.995101, 6.059648, 4.062649], [5.372348, 3.1176, 3.901339], [8.44606, 0.157082, 4.09849], [8.94796, 3.210175, 4.28839], [2.755666, 1.901948, 14.773546], [10.97045, 3.163198, 14.743507], [4.454502, 4.23886, 14.730751], [6.756599, 2.57696, 14.697006], [9.096354, 0.854705, 15.067815], [4.771719, 2.229699, 12.657253], [4.259642, 6.300546, 12.764424], [9.462973, -1.202936, 12.766353], [8.875826, 2.776743, 12.746587], [11.163242, 1.0723, 12.763886], [9.756124, -3.327118, 10.695717], [9.214219, 0.74951, 10.645073], [2.733088, 1.917956, 10.693806], [10.972416, 3.07297, 10.692558], [4.519626, 4.254844, 10.672773], [8.910263, 2.780045, 8.665291], [2.590341, 3.926192, 8.592414], [4.853551, 2.156865, 8.666452], [4.224297, 6.261682, 8.585998], [9.481653, -1.321146, 8.576357], [10.794899, 3.190239, 6.612211], [4.29561, 4.480326, 6.187672], [6.832321, 2.467101, 6.129616], [9.444524, 0.682286, 6.577506], [2.951829, 1.837557, 6.580701], [4.614926, -0.60315, 17.228159], [10.510173, 5.262525, 16.873113], [7.506175, -0.445664, 17.173356], [1.782142, -0.501895, 17.22833], [7.474576, 5.279972, 17.191269], [6.012422, 0.978027, 19.179347], [8.958255, -1.983595, 19.173686], [6.064009, 6.767461, 19.266689], [8.982891, 3.903662, 19.210454], [9.040084, 6.744906, 19.160468], [5.715465, 3.034905, 0.007486], [7.522285, 5.340662, 21.251672], [4.578157, -0.478028, 21.211036], [8.68004, 5.928651, -0.006973], [5.722521, 0.104288, -0.030588], [7.259713, 4.468627, 2.131188], [4.262699, -1.361227, 2.012166], [4.138959, 1.546241, 1.991796], [7.174002, -1.314696, 2.016774], [4.319413, 7.528063, 2.028088], [8.645127, 6.104726, 4.18843], [5.603434, 0.177059, 3.995137], [11.558438, 6.003117, 4.109244], [5.776824, 5.97238, 4.021352], [2.798603, 0.130659, 4.346158], [8.589195, 4.808419, 14.76941], [5.127301, 0.258882, 14.739145], [7.349424, -1.586715, 14.734888], [9.654635, -3.247436, 14.703224], [6.175064, 6.686709, 15.079471], [10.594836, 5.14077, 12.674362], [7.172424, 0.47556, 12.750173], [6.55145, 4.597763, 12.739149], [3.026249, -0.12431, 12.768528], [5.305729, -1.852236, 12.783877], [6.869291, 2.471584, 10.662436], [6.240763, 6.59512, 10.702184], [8.591508, 4.821947, 10.693401], [5.111783, 0.147685, 10.708167], [7.445618, -1.566866, 10.718034], [3.025971, -0.133363, 8.677686], [5.412427, -1.894343, 8.719679], [10.682025, 5.164598, 8.653246], [7.20719, 0.399858, 8.58154], [6.533052, 4.504242, 8.63433], [5.056618, -0.035268, 6.660231], [7.486074, -1.485553, 6.325891], [3.956129, 8.294738, 6.526314], [6.25026, 6.527766, 6.625926], [8.636651, 4.96578, 6.667996]]}, "relaxed_by_dft_angstrom": {"symbols": ["Au", "Au", "Au", "Au", "Au", "Au", "Au", "Au", "Au", "Au", "Au", "Au", "Au", "Au", "Au", "Au", "Au", "Au", "Au", "Au", "Au", "Au", "Au", "Au", "Au", "Au", "Au", "Au", "Au", "Au", "Au", "Au", "Au", "Au", "Au", "Au", "Au", "Au", "Au", "Au", "Au", "Au", "Au", "Au", "Au", "Au", "Au", "I", "Au", "Au", "Au", "Au", "Au", "Au", "Au", "Au", "Au", "Au", "Au", "Au", "Au", "Au", "Au", "Au", "Au", "Au", "Au", "Au", "Au", "Au", "Au", "Au", "Au", "Au", "Au", "Au", "Au", "Au", "Au", "Au", "Au", "Au", "Au", "Au", "Au", "Au", "Au", "Au", "Au", "Au", "Au", "Au", "Au", "Au", "Au", "Au", "Au", "Au", "Au", "Au"], "cell": [[8.748961, -2.91632, 0.0], [2.91632, 8.748961, 0.0], [1.749792, -0.583264, 21.268301]], "positions": [[10.411685, 2.343768, 17.236511], [4.6682, 2.356163, 16.876312], [4.568734, 5.39635, 17.165034], [7.594805, 2.430244, 17.236866], [10.397062, -0.511469, 17.198539], [11.840377, 3.903344, 19.177623], [6.011695, 3.847167, 19.185901], [8.958414, 0.955261, 19.291704], [3.150801, 1.019125, 19.193017], [3.168506, 3.872637, 19.179294], [-0.090213, 0.133335, -0.023631], [10.407496, -0.469226, 21.272589], [10.397613, 2.446729, 21.283485], [2.788557, 3.028111, -0.008792], [2.783129, 5.964268, -0.033914], [1.358679, 1.597046, 2.102245], [10.038826, 1.592812, 2.091236], [10.145667, 4.506242, 2.058794], [4.201022, 4.5596, 1.920272], [7.142396, 1.629299, 2.068673], [2.551599, 3.153359, 4.236513], [3.007708, 6.017361, 4.062523], [5.353095, 3.099407, 3.892668], [8.485596, 0.104592, 4.083778], [8.970917, 3.161845, 4.268932], [2.756789, 1.892097, 14.778253], [10.971822, 3.156261, 14.742809], [4.451841, 4.234539, 14.727603], [6.751703, 2.571835, 14.702928], [9.102332, 0.84445, 15.06006], [4.77335, 2.228272, 12.66062], [4.256815, 6.294591, 12.759065], [9.465001, -1.20252, 12.765067], [8.871267, 2.766271, 12.762694], [11.163044, 1.066581, 12.764674], [9.756882, -3.319648, 10.700915], [9.200784, 0.757058, 10.650739], [2.729654, 1.921369, 10.69295], [10.962472, 3.076006, 10.692824], [4.514295, 4.258388, 10.6797], [8.90848, 2.783262, 8.67502], [2.57763, 3.939025, 8.595711], [4.85171, 2.192348, 8.668374], [4.220279, 6.264785, 8.591065], [9.456304, -1.296217, 8.576318], [10.802299, 3.224145, 6.616152], [4.282912, 4.485632, 6.203449], [6.859545, 2.564223, 6.086043], [9.433142, 0.713032, 6.569154], [2.911632, 1.833701, 6.606383], [4.601829, -0.585345, 17.236977], [10.504297, 5.274643, 16.878606], [7.49417, -0.423081, 17.169995], [1.772126, -0.48137, 17.225943], [7.468126, 5.298496, 17.194326], [6.013243, 0.987316, 19.188178], [8.946104, -1.971722, 19.169139], [6.043335, 6.775317, 19.264913], [8.978851, 3.917976, 19.21295], [9.030611, 6.757442, 19.161888], [5.722917, 3.030282, 0.011688], [7.517023, 5.341481, 21.242529], [4.575664, -0.4841, 21.212802], [8.676044, 5.923195, -0.003698], [5.72495, 0.097082, -0.023903], [7.261034, 4.451162, 2.135121], [4.259684, -1.376044, 2.012808], [4.15602, 1.510595, 2.004473], [7.186093, -1.336589, 2.001053], [4.317018, 7.499102, 2.020304], [8.652207, 6.057964, 4.162508], [5.65626, 0.123501, 4.006572], [11.557388, 5.960329, 4.101627], [5.781398, 5.96586, 4.034575], [2.820941, 0.12097, 4.351744], [8.59247, 4.803302, 14.77588], [5.131165, 0.250654, 14.7398], [7.35594, -1.590477, 14.737967], [9.654347, -3.252014, 14.698844], [6.17838, 6.686923, 15.072717], [10.596419, 5.1347, 12.675007], [7.16815, 0.472261, 12.750478], [6.553841, 4.600259, 12.749052], [3.03067, -0.131767, 12.772347], [5.311953, -1.855633, 12.786244], [6.865916, 2.485584, 10.668773], [6.241584, 6.604554, 10.704525], [8.589201, 4.830174, 10.701548], [5.108557, 0.159955, 10.70783], [7.443595, -1.561881, 10.720645], [3.022348, -0.123935, 8.688127], [5.420259, -1.863912, 8.714624], [10.679422, 5.179834, 8.665924], [7.186825, 0.42335, 8.572455], [6.54088, 4.536925, 8.659328], [5.047109, 0.025796, 6.657087], [7.471172, -1.474388, 6.294214], [3.95881, 8.310438, 6.535053], [6.261299, 6.559247, 6.632665], [8.648354, 4.990513, 6.67944]]}}, {"cell": "Σ5(100) twist boundary with one I", "site": "in place of one Au, 1.0 Å from site 4, with like sites only 2.85 Å apart, 6 neighbours at 2.78–3.06 Å and the next at 3.46", "energy_from_the_grain_eV": -0.826, "k_mesh": [4, 4, 2], "energy_eV": -1310709.9545877306, "stress_GPa": [[-0.021, -0.0011, -0.3663], [-0.0011, 0.1951, 0.0078], [-0.3663, 0.0078, -1.2647]], "total_site_moment_bohr_magnetons": 0.0, "start_made_by": "relaxation in the learned potential PET-OMat", "start_angstrom": {"symbols": ["Au", "Au", "Au", "Au", "Au", "Au", "Au", "Au", "Au", "Au", "Au", "Au", "Au", "Au", "Au", "Au", "Au", "Au", "Au", "Au", "Au", "Au", "Au", "Au", "Au", "Au", "Au", "Au", "Au", "Au", "Au", "I", "Au", "Au", "Au", "Au", "Au", "Au", "Au", "Au", "Au", "Au", "Au", "Au", "Au", "Au", "Au", "Au", "Au", "Au", "Au", "Au", "Au", "Au", "Au", "Au", "Au", "Au", "Au", "Au", "Au", "Au", "Au", "Au", "Au", "Au", "Au", "Au", "Au", "Au", "Au", "Au", "Au", "Au", "Au", "Au", "Au", "Au", "Au", "Au", "Au", "Au", "Au", "Au", "Au", "Au", "Au", "Au", "Au", "Au", "Au", "Au", "Au", "Au", "Au", "Au", "Au", "Au", "Au", "Au"], "cell": [[8.748961, -2.91632, 0.0], [2.91632, 8.748961, 0.0], [1.749792, -0.583264, 21.268301]], "positions": [[10.873701, 2.275585, 17.30731], [5.073106, 2.362491, 17.139344], [4.97569, 5.334341, 17.200949], [7.981342, 2.327417, 17.079872], [10.917022, -0.535765, 17.291735], [12.264014, 3.839057, 19.261003], [6.411803, 3.774077, 19.279204], [9.315598, 0.847849, 19.270059], [3.545194, 0.849337, 19.211747], [3.554497, 3.795058, 19.310014], [0.26959, 0.02331, 0.03488], [10.790938, -0.591042, 21.304074], [10.76354, 2.318824, 21.304001], [3.184327, 2.89757, 0.035425], [3.181157, 5.873762, 0.034617], [1.738044, 1.441251, 2.080931], [10.401776, 1.49136, 2.126064], [10.419409, 4.329146, 2.09142], [4.570397, 4.407742, 2.015049], [7.553687, 1.464215, 2.107283], [3.141045, 2.960592, 4.066507], [3.177971, 5.878397, 4.136802], [5.970151, 2.935535, 3.998779], [9.002432, -0.092957, 4.087733], [8.854977, 2.903074, 4.376958], [1.984711, 1.75428, 14.663012], [10.313558, 3.09243, 14.798842], [3.68487, 3.879209, 15.209357], [6.496507, 2.850248, 14.755147], [8.656466, 0.809698, 14.81389], [4.430491, 2.517032, 12.7044], [4.349418, 6.381236, 13.65703], [8.896572, -1.195591, 12.618798], [8.536529, 2.836999, 12.618205], [10.792191, 1.094584, 12.734899], [9.414843, -3.219501, 10.61753], [8.827852, 0.856528, 10.587641], [2.411169, 2.105781, 10.583714], [10.647066, 3.144958, 10.645114], [4.18163, 4.403296, 10.631268], [8.618084, 2.913752, 8.576974], [2.217547, 4.067399, 8.51014], [4.466714, 2.366475, 8.473932], [3.894176, 6.380016, 8.592863], [9.126946, -1.147003, 8.508044], [10.654428, 3.227547, 6.522295], [4.334303, 4.356073, 6.236126], [6.589167, 2.544347, 6.566834], [8.912396, 0.952827, 6.549541], [2.380663, 1.994296, 6.466728], [5.105022, -0.565987, 17.244582], [10.616206, 5.109641, 17.228117], [8.050139, -0.673548, 17.147166], [1.867713, -0.436217, 17.054293], [7.807218, 5.195575, 17.277752], [6.46706, 0.891577, 19.186329], [9.339358, -2.043269, 19.251667], [6.388663, 6.757448, 19.219575], [9.291909, 3.730963, 19.29037], [9.342623, 6.703713, 19.261974], [6.08813, 2.89611, 0.056526], [7.842105, 5.257842, 21.298866], [4.930596, -0.59173, 21.269188], [8.996223, 5.823168, 0.027751], [6.083349, 0.005405, 0.02167], [7.559668, 4.362383, 2.074584], [4.55673, -1.430317, 2.113226], [4.589778, 1.400214, 2.079313], [7.487553, -1.435524, 2.007792], [4.624094, 7.314576, 2.104729], [8.964147, 5.887359, 4.064135], [6.084127, 0.050839, 4.130094], [11.79033, 5.846302, 4.022858], [6.087878, 5.748713, 4.099714], [2.995119, -0.024578, 4.379957], [8.338808, 4.996897, 14.599039], [4.583986, 0.717842, 14.806478], [6.646865, -1.189195, 14.845413], [8.740925, -3.015047, 14.844317], [6.501674, 6.918358, 15.368373], [10.205176, 5.198238, 12.514586], [6.663576, 0.669805, 12.660852], [6.346956, 4.627787, 12.522173], [2.742056, 0.124126, 12.536021], [4.961935, -1.673273, 12.656529], [6.491003, 2.604806, 10.527361], [5.936011, 6.722633, 10.576934], [8.272382, 4.967691, 10.48129], [4.773054, 0.312666, 10.557247], [7.054652, -1.446989, 10.549507], [2.755979, 0.03498, 8.616955], [5.158767, -1.775119, 8.422525], [10.331293, 5.261145, 8.509806], [6.811127, 0.539426, 8.520408], [6.205642, 4.672463, 8.508769], [4.781661, 0.308731, 6.500609], [7.26267, -1.467052, 6.219542], [3.676184, 8.394963, 6.598821], [5.960664, 6.774671, 6.575787], [8.211796, 4.883381, 6.452707]]}, "relaxed_by_dft_angstrom": {"symbols": ["Au", "Au", "Au", "Au", "Au", "Au", "Au", "Au", "Au", "Au", "Au", "Au", "Au", "Au", "Au", "Au", "Au", "Au", "Au", "Au", "Au", "Au", "Au", "Au", "Au", "Au", "Au", "Au", "Au", "Au", "Au", "I", "Au", "Au", "Au", "Au", "Au", "Au", "Au", "Au", "Au", "Au", "Au", "Au", "Au", "Au", "Au", "Au", "Au", "Au", "Au", "Au", "Au", "Au", "Au", "Au", "Au", "Au", "Au", "Au", "Au", "Au", "Au", "Au", "Au", "Au", "Au", "Au", "Au", "Au", "Au", "Au", "Au", "Au", "Au", "Au", "Au", "Au", "Au", "Au", "Au", "Au", "Au", "Au", "Au", "Au", "Au", "Au", "Au", "Au", "Au", "Au", "Au", "Au", "Au", "Au", "Au", "Au", "Au", "Au"], "cell": [[8.748961, -2.91632, 0.0], [2.91632, 8.748961, 0.0], [1.749792, -0.583264, 21.268301]], "positions": [[10.849481, 2.277477, 17.287984], [5.048532, 2.34862, 17.122336], [4.958007, 5.313751, 17.234461], [7.971033, 2.332315, 17.068411], [10.863222, -0.533062, 17.266709], [12.241108, 3.820552, 19.275114], [6.401434, 3.762203, 19.267253], [9.309725, 0.86138, 19.277238], [3.524869, 0.866845, 19.201876], [3.539786, 3.785673, 19.299867], [0.269204, 0.012957, 0.035196], [10.78728, -0.590008, 21.300897], [10.760225, 2.317437, 21.303633], [3.185466, 2.898619, 0.036007], [3.186459, 5.864743, 0.034005], [1.741086, 1.441085, 2.078256], [10.413558, 1.483364, 2.115387], [10.428252, 4.323693, 2.084317], [4.592105, 4.402323, 2.014886], [7.562724, 1.470607, 2.115781], [3.150882, 2.965541, 4.062949], [3.185928, 5.872352, 4.125539], [5.973577, 2.922161, 4.007795], [9.015853, -0.09847, 4.092086], [8.872037, 2.903567, 4.36331], [2.030726, 1.724325, 14.65399], [10.276076, 3.136311, 14.794315], [3.653402, 3.89014, 15.203361], [6.470579, 2.828482, 14.73662], [8.67525, 0.793801, 14.808556], [4.430274, 2.506074, 12.687441], [4.365219, 6.384042, 13.702549], [8.939071, -1.210688, 12.609468], [8.524463, 2.844202, 12.609234], [10.77895, 1.104249, 12.739089], [9.415462, -3.241972, 10.607943], [8.833765, 0.862442, 10.582472], [2.418679, 2.110857, 10.580103], [10.645777, 3.150777, 10.645869], [4.179122, 4.405613, 10.623063], [8.609914, 2.926445, 8.579682], [2.213179, 4.073429, 8.503133], [4.470414, 2.373683, 8.470001], [3.896147, 6.372051, 8.574687], [9.130464, -1.140548, 8.503947], [10.655408, 3.239175, 6.512242], [4.325274, 4.361706, 6.242943], [6.591999, 2.556152, 6.573351], [8.916063, 0.968024, 6.546435], [2.385044, 1.996543, 6.462489], [5.112259, -0.557545, 17.248398], [10.630651, 5.139715, 17.267749], [8.021853, -0.624274, 17.16588], [1.861843, -0.44391, 17.105903], [7.810534, 5.188573, 17.272563], [6.448982, 0.897728, 19.202495], [9.317508, -2.036458, 19.27086], [6.381748, 6.758194, 19.220376], [9.279358, 3.742783, 19.2883], [9.332812, 6.710431, 19.276641], [6.087888, 2.896131, 0.058824], [7.835942, 5.261676, 21.297035], [4.921464, -0.587727, 21.273073], [8.995064, 5.824745, 0.036561], [6.081239, 0.012893, 0.038892], [7.566798, 4.361902, 2.074404], [4.566926, -1.436159, 2.112858], [4.587866, 1.39516, 2.088395], [7.506364, -1.436206, 2.008637], [4.638461, 7.3181, 2.115106], [8.975167, 5.891719, 4.057664], [6.091826, 0.043312, 4.130878], [11.795616, 5.838137, 4.023235], [6.098978, 5.739524, 4.107823], [3.015155, -0.021244, 4.376759], [8.275217, 4.996477, 14.577399], [4.606328, 0.676101, 14.763747], [6.646566, -1.230722, 14.852829], [8.739282, -3.010305, 14.867144], [6.472049, 6.910103, 15.438247], [10.215708, 5.201428, 12.536638], [6.701834, 0.645772, 12.660649], [6.320595, 4.644265, 12.507703], [2.744718, 0.103395, 12.510878], [4.972971, -1.662398, 12.638935], [6.491454, 2.606525, 10.528788], [5.943607, 6.723205, 10.550744], [8.282696, 4.973717, 10.496026], [4.78904, 0.311996, 10.542681], [7.075193, -1.459008, 10.550043], [2.746999, 0.044194, 8.612524], [5.165064, -1.77147, 8.425001], [10.337727, 5.262653, 8.499422], [6.823901, 0.537615, 8.520905], [6.208845, 4.68054, 8.505817], [4.791957, 0.320239, 6.50873], [7.261864, -1.471484, 6.226971], [3.687319, 8.393803, 6.589591], [5.975188, 6.78785, 6.574098], [8.219304, 4.889002, 6.449265]]}}], "run_times": ["r²SCAN equation of state in the DFT code (1 atoms): 14 s on 16 vCPUs (Intel Xeon).", "vibrations with the learned potential PET-OMat (108 atoms): 68 s on 16 vCPUs (Intel Xeon).", "search for sites, and vibrations, with the learned potential PET-OMat, 4 runs (96 to 108 atoms): 124 to 185 s each on 16 vCPUs (AMD EPYC, Intel Xeon).", "r²SCAN relaxation, 7 runs (96 to 108 atoms): 155 to 532 s each on 16 vCPUs (AMD EPYC, Intel Xeon).", "search for the boundary's structure with the learned potential PET-OMat, 3 runs (96 to 100 atoms): 54 to 71 s each on 16 vCPUs (AMD EPYC, Intel Xeon).", "r²SCAN relaxation, 7 runs (96 to 100 atoms): 173 to 954 s each on 60 vCPUs (AMD EPYC, Intel Xeon)."]}